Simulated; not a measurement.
{"material": "Mg in Au at 900 K", "family": "solutes at the grain boundaries of liners, plugs and other chip metals", "design": {"metal": "Au", "solute": "Mg", "kelvin": 900}, "subject": "A solute's segregation to high-angle grain boundaries of a metal", "method": "The DFT code: r²SCAN with PAW at 420 eV and Gaussian smearing of 0.2 eV, extrapolated to none, with spin where the host is Co, and a starting spin on solutes that may keep one. One solute lies in a crystal of 96 to 128 atoms, or at one of three high-angle boundaries in a periodic bicrystal of 80 to 112. The learned potential PET-OMat (or PET-MAD, for Ti, and for O and F in Co, Mo and W) picks up to four sites at each, and DFT relaxes them. The boundaries' widths, the harmonic vibrations and the thermal expansion come from such a potential. White and Coghlan's isotherm combines the sites. Each energy is corrected, from DFT's stress, for the strain that the cell would release if the grain could swell or the boundary widen. The boundary's stiffness is the potential's.", "check_against_measurements": {"summary": "No usable free energy of one solute was found measured in any of these metals, so the checks are on others. On fourteen pairs in Cu, Ni, Al, Pt and Nb, the change between two solutes was 0.28 eV off, against 0.46 for predicting no change, and on ten in Fe it was 0.55 against 0.35, mostly since P and S were 1.1 and 0.7 eV too strong, with nearly every large change in the right direction. The measured values were about 0.6 of ours, so the error grows with the strength. Four pairs in hcp metals were checked, which is too few for a verdict. Ca and Y in Mg (−0.37 and −0.25 eV) were near the −0.32 and −0.27 that we derived from single boundaries' profiles (Mouhib 2024, whose own value from the peak is about −0.16, and Robson 2016). Co and Cr in Zr were too strong by 1.2 and 0.5 eV, against tracer diffusion's −0.07 and 0 (Corvalán Moya 2007), and the cause is unchecked. In an as-grown Ru film, which needn't be at equilibrium, one impurity that segregates in our calculation wasn't enriched at the boundaries (Wang and co-workers). Nothing checks the deepest site or the added volume, and the clean boundaries' energies, which the reports print, failed a check against hot metals, by threefold in W and Mo.", "properties": {"free energy of segregation to the boundaries": {"bar": "unchecked", "least_change_taken_as_resolved": "0.7 eV"}}, "failed": {"a clean boundary's energy": "an error in a change of 0.60 in the logarithm, against a bar of 0.30 and 0.50 for predicting no change"}}, "limits": "Three ordered boundaries stand for a polycrystal's. The sites fill independently, so solutes neither attract nor repel one another, beyond their own images 5 to 10 Å away. Whether the solute would dissolve or precipitate isn't tested. A site is set aside if the boundary rebuilds around it and stays so without the solute. In the small cell one grain can slide about 1 Å towards a solute. Such sites are kept, and their number is rough. A solute with no preference comes out near −0.05 eV, since the sites that are counted can make several monolayers. The boundaries in Ti, hcp Co and Au include twins or other boundaries of low energy, since some that are more general rebuild in the potential. r²SCAN in the DFT code gives hcp Co a fault of −75 mJ/m², against a measured 27 (Korner 1983), and magnetises Pd, which is held nonmagnetic here. The causes are unchecked. A solute with spin starts from one state in each cell, and no lower one is sought. In test cells of non-magnetic metals, of which only Cu's had a grain boundary, other starts lowered none by more than 0.13 eV, except Co in Au (0.7 eV). At the twist boundaries of Ti and hcp Co, the k-mesh lacks some of the cell's symmetry along its long axis, which the DFT code may warn of. The effect wasn't measured.", "values": [{"property": "volume that one dissolved atom adds", "value": -0.884, "unit": "Å³"}, {"property": "free energy of segregation to the boundaries", "value": -0.176, "unit": "eV"}, {"property": "segregation energy at the deepest site that was calculated", "value": -0.086, "unit": "eV"}], "free_energy_of_segregation_eV_by_kelvin": {"400": -0.093, "500": -0.107, "600": -0.123, "700": -0.14, "800": -0.157, "900": -0.176}, "report": "Au is fcc here, with a = 4.124 Å and a bulk modulus of 153 GPa.\nIn the grain, Mg (in place of one Au, 12 neighbours at 2.89 Å and the next at 4.13) changes the volume by -0.88 Å³, or -5% of one Au atom's. The learned potential PET-OMat relaxed that cell, and r²SCAN's forces on it were too small to ask for a further step.\nThe energy to move one Mg from the grain to each site, without vibrations, so that a negative one attracts it. The learned potential PET-OMat picked and first relaxed these sites, and r²SCAN in the DFT code relaxed them further wherever its forces asked for that. A site's number names a place in that clean boundary, and is the same for every solute in this metal. Its count can take in other sites that are nearly alike.\n  Σ9(221) tilt, clean 0.28 J/m² at 0 K:\n    -0.07 eV, counted as 3.9 sites/nm² (in place of one Au, 0.0 Å from site 10, with like sites only 2.92 Å apart, 12 neighbours at 2.80–2.96 Å and the next at 4.06)\n    +0.01 eV, counted as 7.8 sites/nm² (in place of one Au, 0.0 Å from site 8, with like sites only 2.91 Å apart, 12 neighbours at 2.87–3.00 Å and the next at 4.01)\n    +0.06 eV, counted as 3.9 sites/nm² (in place of one Au, 0.0 Å from site 9, with like sites only 2.92 Å apart, 12 neighbours at 2.81–2.95 Å and the next at 4.06)\n  Σ11(113) tilt, clean 0.12 J/m² at 0 K:\n    -0.01 eV, counted as 7.1 sites/nm² (in place of one Au, 0.0 Å from site 3, with like sites only 2.92 Å apart, 12 neighbours at 2.89–2.98 Å and the next at 4.13)\n    -0.01 eV, counted as 21.3 sites/nm² (in place of one Au, 0.0 Å from site 4, with like sites only 2.86 Å apart, 12 neighbours at 2.84–2.96 Å and the next at 4.03)\n    +0.02 eV, counted as 14.2 sites/nm² (in place of one Au, 0.0 Å from site 1, with like sites only 2.75 Å apart, 11 neighbours at 2.71–2.97 Å and the next at 3.99)\n  Σ5(100) twist, clean 0.32 J/m² at 0 K:\n    -0.09 eV, counted as 18.8 sites/nm² (in place of one Au, 0.1 Å from site 3, 12 neighbours at 2.82–3.09 Å and the next at 4.06)\n    -0.01 eV, counted as 4.7 sites/nm² (in place of one Au, 0.1 Å from site 5, 12 neighbours at 2.86–2.95 Å and the next at 4.10)\n    +0.04 eV, counted as 18.8 sites/nm² (in place of one Au, 0.1 Å from site 1, with like sites only 2.70 Å apart, 10 neighbours at 2.65–2.99 Å and the next at 3.55)\n    +0.59 eV, counted as 2.4 sites/nm² (interstitial, 11 neighbours at 2.60–3.27 Å and the next at 3.71)\n    Sites set aside, since the metal stayed rebuilt in the potential once the solute was gone: 1.\nTo the three boundaries together, at 900 K and a quarter of a monolayer, the free energy of segregation is -0.18 eV. It would be -0.10 without the vibrations and thermal expansion, which are the learned potential's, on the structures that it relaxed.", "cells": [{"cell": "clean grain", "dft_version": "0.2.0", "k_mesh": [6, 6, 6], "energy_eV": -1421658.4147126144, "stress_GPa": [[-0.0061, 0.0, 0.0], [0.0, -0.0061, 0.0], [0.0, 0.0, -0.0061]], "total_site_moment_bohr_magnetons": 0.0, "start_made_by": "the ideal lattice", "start_angstrom": {"symbols": ["Au", "Au", "Au", "Au", "Au", "Au", "Au", "Au", "Au", "Au", "Au", "Au", "Au", "Au", "Au", "Au", "Au", "Au", "Au", "Au", "Au", "Au", "Au", "Au", "Au", "Au", "Au", "Au", "Au", "Au", "Au", "Au", "Au", "Au", "Au", "Au", "Au", "Au", "Au", "Au", "Au", "Au", "Au", "Au", "Au", "Au", "Au", "Au", "Au", "Au", "Au", "Au", "Au", "Au", "Au", "Au", "Au", "Au", "Au", "Au", "Au", "Au", "Au", "Au", "Au", "Au", "Au", "Au", "Au", "Au", "Au", "Au", "Au", "Au", "Au", "Au", "Au", "Au", "Au", "Au", "Au", "Au", "Au", "Au", "Au", "Au", "Au", "Au", "Au", "Au", "Au", "Au", "Au", "Au", "Au", "Au", "Au", "Au", "Au", "Au", "Au", "Au", "Au", "Au", "Au", "Au", "Au", "Au"], "cell": [[12.3729, 0.0, 0.0], [0.0, 12.3729, 0.0], [0.0, 0.0, 12.3729]], "positions": [[0.0, 0.0, 0.0], [0.0, 2.06215, 2.06215], [2.06215, 0.0, 2.06215], [2.06215, 2.06215, 0.0], [0.0, 0.0, 4.1243], [0.0, 2.06215, 6.18645], [2.06215, 0.0, 6.18645], [2.06215, 2.06215, 4.1243], [0.0, 0.0, 8.2486], [0.0, 2.06215, 10.31075], [2.06215, 0.0, 10.31075], [2.06215, 2.06215, 8.2486], [0.0, 4.1243, 0.0], [0.0, 6.18645, 2.06215], [2.06215, 4.1243, 2.06215], [2.06215, 6.18645, 0.0], [0.0, 4.1243, 4.1243], [0.0, 6.18645, 6.18645], [2.06215, 4.1243, 6.18645], [2.06215, 6.18645, 4.1243], [0.0, 4.1243, 8.2486], [0.0, 6.18645, 10.31075], [2.06215, 4.1243, 10.31075], [2.06215, 6.18645, 8.2486], [0.0, 8.2486, 0.0], [0.0, 10.31075, 2.06215], [2.06215, 8.2486, 2.06215], [2.06215, 10.31075, 0.0], [0.0, 8.2486, 4.1243], [0.0, 10.31075, 6.18645], [2.06215, 8.2486, 6.18645], [2.06215, 10.31075, 4.1243], [0.0, 8.2486, 8.2486], [0.0, 10.31075, 10.31075], [2.06215, 8.2486, 10.31075], [2.06215, 10.31075, 8.2486], [4.1243, 0.0, 0.0], [4.1243, 2.06215, 2.06215], [6.18645, 0.0, 2.06215], [6.18645, 2.06215, 0.0], [4.1243, 0.0, 4.1243], [4.1243, 2.06215, 6.18645], [6.18645, 0.0, 6.18645], [6.18645, 2.06215, 4.1243], [4.1243, 0.0, 8.2486], [4.1243, 2.06215, 10.31075], [6.18645, 0.0, 10.31075], [6.18645, 2.06215, 8.2486], [4.1243, 4.1243, 0.0], [4.1243, 6.18645, 2.06215], [6.18645, 4.1243, 2.06215], [6.18645, 6.18645, 0.0], [4.1243, 4.1243, 4.1243], [4.1243, 6.18645, 6.18645], [6.18645, 4.1243, 6.18645], [6.18645, 6.18645, 4.1243], [4.1243, 4.1243, 8.2486], [4.1243, 6.18645, 10.31075], [6.18645, 4.1243, 10.31075], [6.18645, 6.18645, 8.2486], [4.1243, 8.2486, 0.0], [4.1243, 10.31075, 2.06215], [6.18645, 8.2486, 2.06215], [6.18645, 10.31075, 0.0], [4.1243, 8.2486, 4.1243], [4.1243, 10.31075, 6.18645], [6.18645, 8.2486, 6.18645], [6.18645, 10.31075, 4.1243], [4.1243, 8.2486, 8.2486], [4.1243, 10.31075, 10.31075], [6.18645, 8.2486, 10.31075], [6.18645, 10.31075, 8.2486], [8.2486, 0.0, 0.0], [8.2486, 2.06215, 2.06215], [10.31075, 0.0, 2.06215], [10.31075, 2.06215, 0.0], [8.2486, 0.0, 4.1243], [8.2486, 2.06215, 6.18645], [10.31075, 0.0, 6.18645], [10.31075, 2.06215, 4.1243], [8.2486, 0.0, 8.2486], [8.2486, 2.06215, 10.31075], [10.31075, 0.0, 10.31075], [10.31075, 2.06215, 8.2486], [8.2486, 4.1243, 0.0], [8.2486, 6.18645, 2.06215], [10.31075, 4.1243, 2.06215], [10.31075, 6.18645, 0.0], [8.2486, 4.1243, 4.1243], [8.2486, 6.18645, 6.18645], [10.31075, 4.1243, 6.18645], [10.31075, 6.18645, 4.1243], [8.2486, 4.1243, 8.2486], [8.2486, 6.18645, 10.31075], [10.31075, 4.1243, 10.31075], [10.31075, 6.18645, 8.2486], [8.2486, 8.2486, 0.0], [8.2486, 10.31075, 2.06215], [10.31075, 8.2486, 2.06215], [10.31075, 10.31075, 0.0], [8.2486, 8.2486, 4.1243], [8.2486, 10.31075, 6.18645], [10.31075, 8.2486, 6.18645], [10.31075, 10.31075, 4.1243], [8.2486, 8.2486, 8.2486], [8.2486, 10.31075, 10.31075], [10.31075, 8.2486, 10.31075], [10.31075, 10.31075, 8.2486]]}, "relaxed_by_dft_angstrom": {"symbols": ["Au", "Au", "Au", "Au", "Au", "Au", "Au", "Au", "Au", "Au", "Au", "Au", "Au", "Au", "Au", "Au", "Au", "Au", "Au", "Au", "Au", "Au", "Au", "Au", "Au", "Au", "Au", "Au", "Au", "Au", "Au", "Au", "Au", "Au", "Au", "Au", "Au", "Au", "Au", "Au", "Au", "Au", "Au", "Au", "Au", "Au", "Au", "Au", "Au", "Au", "Au", "Au", "Au", "Au", "Au", "Au", "Au", "Au", "Au", "Au", "Au", "Au", "Au", "Au", "Au", "Au", "Au", "Au", "Au", "Au", "Au", "Au", "Au", "Au", "Au", "Au", "Au", "Au", "Au", "Au", "Au", "Au", "Au", "Au", "Au", "Au", "Au", "Au", "Au", "Au", "Au", "Au", "Au", "Au", "Au", "Au", "Au", "Au", "Au", "Au", "Au", "Au", "Au", "Au", "Au", "Au", "Au", "Au"], "cell": [[12.3729, 0.0, 0.0], [0.0, 12.3729, 0.0], [0.0, 0.0, 12.3729]], "positions": [[0.0, 0.0, 0.0], [0.0, 2.06215, 2.06215], [2.06215, 0.0, 2.06215], [2.06215, 2.06215, 0.0], [0.0, 0.0, 4.1243], [0.0, 2.06215, 6.18645], [2.06215, 0.0, 6.18645], [2.06215, 2.06215, 4.1243], [0.0, 0.0, 8.2486], [0.0, 2.06215, 10.31075], [2.06215, 0.0, 10.31075], [2.06215, 2.06215, 8.2486], [0.0, 4.1243, 0.0], [0.0, 6.18645, 2.06215], [2.06215, 4.1243, 2.06215], [2.06215, 6.18645, 0.0], [0.0, 4.1243, 4.1243], [0.0, 6.18645, 6.18645], [2.06215, 4.1243, 6.18645], [2.06215, 6.18645, 4.1243], [0.0, 4.1243, 8.2486], [0.0, 6.18645, 10.31075], [2.06215, 4.1243, 10.31075], [2.06215, 6.18645, 8.2486], [0.0, 8.2486, 0.0], [0.0, 10.31075, 2.06215], [2.06215, 8.2486, 2.06215], [2.06215, 10.31075, 0.0], [0.0, 8.2486, 4.1243], [0.0, 10.31075, 6.18645], [2.06215, 8.2486, 6.18645], [2.06215, 10.31075, 4.1243], [0.0, 8.2486, 8.2486], [0.0, 10.31075, 10.31075], [2.06215, 8.2486, 10.31075], [2.06215, 10.31075, 8.2486], [4.1243, 0.0, 0.0], [4.1243, 2.06215, 2.06215], [6.18645, 0.0, 2.06215], [6.18645, 2.06215, 0.0], [4.1243, 0.0, 4.1243], [4.1243, 2.06215, 6.18645], [6.18645, 0.0, 6.18645], [6.18645, 2.06215, 4.1243], [4.1243, 0.0, 8.2486], [4.1243, 2.06215, 10.31075], [6.18645, 0.0, 10.31075], [6.18645, 2.06215, 8.2486], [4.1243, 4.1243, 0.0], [4.1243, 6.18645, 2.06215], [6.18645, 4.1243, 2.06215], [6.18645, 6.18645, 0.0], [4.1243, 4.1243, 4.1243], [4.1243, 6.18645, 6.18645], [6.18645, 4.1243, 6.18645], [6.18645, 6.18645, 4.1243], [4.1243, 4.1243, 8.2486], [4.1243, 6.18645, 10.31075], [6.18645, 4.1243, 10.31075], [6.18645, 6.18645, 8.2486], [4.1243, 8.2486, 0.0], [4.1243, 10.31075, 2.06215], [6.18645, 8.2486, 2.06215], [6.18645, 10.31075, 0.0], [4.1243, 8.2486, 4.1243], [4.1243, 10.31075, 6.18645], [6.18645, 8.2486, 6.18645], [6.18645, 10.31075, 4.1243], [4.1243, 8.2486, 8.2486], [4.1243, 10.31075, 10.31075], [6.18645, 8.2486, 10.31075], [6.18645, 10.31075, 8.2486], [8.2486, 0.0, 0.0], [8.2486, 2.06215, 2.06215], [10.31075, 0.0, 2.06215], [10.31075, 2.06215, 0.0], [8.2486, 0.0, 4.1243], [8.2486, 2.06215, 6.18645], [10.31075, 0.0, 6.18645], [10.31075, 2.06215, 4.1243], [8.2486, 0.0, 8.2486], [8.2486, 2.06215, 10.31075], [10.31075, 0.0, 10.31075], [10.31075, 2.06215, 8.2486], [8.2486, 4.1243, 0.0], [8.2486, 6.18645, 2.06215], [10.31075, 4.1243, 2.06215], [10.31075, 6.18645, 0.0], [8.2486, 4.1243, 4.1243], [8.2486, 6.18645, 6.18645], [10.31075, 4.1243, 6.18645], [10.31075, 6.18645, 4.1243], [8.2486, 4.1243, 8.2486], [8.2486, 6.18645, 10.31075], [10.31075, 4.1243, 10.31075], [10.31075, 6.18645, 8.2486], [8.2486, 8.2486, 0.0], [8.2486, 10.31075, 2.06215], [10.31075, 8.2486, 2.06215], [10.31075, 10.31075, 0.0], [8.2486, 8.2486, 4.1243], [8.2486, 10.31075, 6.18645], [10.31075, 8.2486, 6.18645], [10.31075, 10.31075, 4.1243], [8.2486, 8.2486, 8.2486], [8.2486, 10.31075, 10.31075], [10.31075, 8.2486, 10.31075], [10.31075, 10.31075, 8.2486]]}}, {"cell": "grain with one Mg", "site": "in place of one Au, 12 neighbours at 2.89 Å and the next at 4.13", "energy_from_the_grain_eV": 0.0, "k_mesh": [6, 6, 6], "energy_eV": -1410422.915468567, "stress_GPa": [[0.0652, -0.0, -0.0], [-0.0, 0.0652, -0.0], [-0.0, -0.0, 0.0652]], "total_site_moment_bohr_magnetons": 0.0, "start_made_by": "relaxation in the learned potential PET-OMat", "start_angstrom": {"symbols": ["Mg", "Au", "Au", "Au", "Au", "Au", "Au", "Au", "Au", "Au", "Au", "Au", "Au", "Au", "Au", "Au", "Au", "Au", "Au", "Au", "Au", "Au", "Au", "Au", "Au", "Au", "Au", "Au", "Au", "Au", "Au", "Au", "Au", "Au", "Au", "Au", "Au", "Au", "Au", "Au", "Au", "Au", "Au", "Au", "Au", "Au", "Au", "Au", "Au", "Au", "Au", "Au", "Au", "Au", "Au", "Au", "Au", "Au", "Au", "Au", "Au", "Au", "Au", "Au", "Au", "Au", "Au", "Au", "Au", "Au", "Au", "Au", "Au", "Au", "Au", "Au", "Au", "Au", "Au", "Au", "Au", "Au", "Au", "Au", "Au", "Au", "Au", "Au", "Au", "Au", "Au", "Au", "Au", "Au", "Au", "Au", "Au", "Au", "Au", "Au", "Au", "Au", "Au", "Au", "Au", "Au", "Au", "Au"], "cell": [[12.3729, 0.0, 0.0], [0.0, 12.3729, 0.0], [0.0, 0.0, 12.3729]], "positions": [[0.001141, 0.002503, 0.005775], [0.001141, 2.047152, 2.050424], [2.045791, 0.002503, 2.050424], [2.045791, 2.047152, 0.005775], [0.001141, 0.002503, 4.131903], [0.001141, 2.06492, 6.192225], [2.063558, 0.002503, 6.192225], [2.062324, 2.063686, 4.126461], [0.001141, 0.002503, 8.252547], [0.001141, 2.047152, 10.334026], [2.045791, 0.002503, 10.334026], [2.062324, 2.063686, 8.257989], [0.001141, 4.128631, 0.005775], [0.001141, 6.188953, 2.068192], [2.062324, 4.123189, 2.066958], [2.063558, 6.188953, 0.005775], [0.001141, 4.129848, 4.13312], [0.001141, 6.188953, 6.192225], [2.063841, 4.125944, 6.192225], [2.063841, 6.188953, 4.129216], [0.001141, 4.129848, 8.251331], [0.001141, 6.188953, 10.316258], [2.062324, 4.123189, 10.317492], [2.063841, 6.188953, 8.255234], [0.001141, 8.249275, 0.005775], [0.001141, 10.330754, 2.050424], [2.062324, 8.254717, 2.066958], [2.045791, 10.330754, 0.005775], [0.001141, 8.248059, 4.13312], [0.001141, 10.312986, 6.192225], [2.063841, 8.251962, 6.192225], [2.062324, 10.31422, 4.126461], [0.001141, 8.248059, 8.251331], [0.001141, 10.330754, 10.334026], [2.062324, 8.254717, 10.317492], [2.062324, 10.31422, 8.257989], [4.127269, 0.002503, 0.005775], [4.121827, 2.063686, 2.066958], [6.187591, 0.002503, 2.068192], [6.187591, 2.06492, 0.005775], [4.128486, 0.002503, 4.13312], [4.124582, 2.065202, 6.192225], [6.187591, 0.002503, 6.192225], [6.187591, 2.065202, 4.129216], [4.128486, 0.002503, 8.251331], [4.121827, 2.063686, 10.317492], [6.187591, 0.002503, 10.316258], [6.187591, 2.065202, 8.255234], [4.128486, 4.129848, 0.005775], [4.124582, 6.188953, 2.068474], [6.187591, 4.125944, 2.068474], [6.187591, 6.188953, 0.005775], [4.124798, 4.12616, 4.129432], [4.125142, 6.188953, 6.192225], [6.187591, 4.126504, 6.192225], [6.187591, 6.188953, 4.129776], [4.124798, 4.12616, 8.255018], [4.124582, 6.188953, 10.315976], [6.187591, 4.125944, 10.315976], [6.187591, 6.188953, 8.254674], [4.128486, 8.248059, 0.005775], [4.121827, 10.31422, 2.066958], [6.187591, 8.251962, 2.068474], [6.187591, 10.312986, 0.005775], [4.124798, 8.251746, 4.129432], [4.124582, 10.312704, 6.192225], [6.187591, 8.251402, 6.192225], [6.187591, 10.312704, 4.129216], [4.124798, 8.251746, 8.255018], [4.121827, 10.31422, 10.317492], [6.187591, 8.251962, 10.315976], [6.187591, 10.312704, 8.255234], [8.247914, 0.002503, 0.005775], [8.253356, 2.063686, 2.066958], [10.329392, 0.002503, 2.050424], [10.329392, 2.047152, 0.005775], [8.246697, 0.002503, 4.13312], [8.250601, 2.065202, 6.192225], [10.311625, 0.002503, 6.192225], [10.312858, 2.063686, 4.126461], [8.246697, 0.002503, 8.251331], [8.253356, 2.063686, 10.317492], [10.329392, 0.002503, 10.334026], [10.312858, 2.063686, 8.257989], [8.246697, 4.129848, 0.005775], [8.250601, 6.188953, 2.068474], [10.312858, 4.123189, 2.066958], [10.311625, 6.188953, 0.005775], [8.250385, 4.12616, 4.129432], [8.250041, 6.188953, 6.192225], [10.311342, 4.125944, 6.192225], [10.311342, 6.188953, 4.129216], [8.250385, 4.12616, 8.255018], [8.250601, 6.188953, 10.315976], [10.312858, 4.123189, 10.317492], [10.311342, 6.188953, 8.255234], [8.246697, 8.248059, 0.005775], [8.253356, 10.31422, 2.066958], [10.312858, 8.254717, 2.066958], [10.329392, 10.330754, 0.005775], [8.250385, 8.251746, 4.129432], [8.250601, 10.312704, 6.192225], [10.311342, 8.251962, 6.192225], [10.312858, 10.31422, 4.126461], [8.250385, 8.251746, 8.255018], [8.253356, 10.31422, 10.317492], [10.312858, 8.254717, 10.317492], [10.312858, 10.31422, 8.257989]]}, "relaxed_by_dft_angstrom": {"symbols": ["Mg", "Au", "Au", "Au", "Au", "Au", "Au", "Au", "Au", "Au", "Au", "Au", "Au", "Au", "Au", "Au", "Au", "Au", "Au", "Au", "Au", "Au", "Au", "Au", "Au", "Au", "Au", "Au", "Au", "Au", "Au", "Au", "Au", "Au", "Au", "Au", "Au", "Au", "Au", "Au", "Au", "Au", "Au", "Au", "Au", "Au", "Au", "Au", "Au", "Au", "Au", "Au", "Au", "Au", "Au", "Au", "Au", "Au", "Au", "Au", "Au", "Au", "Au", "Au", "Au", "Au", "Au", "Au", "Au", "Au", "Au", "Au", "Au", "Au", "Au", "Au", "Au", "Au", "Au", "Au", "Au", "Au", "Au", "Au", "Au", "Au", "Au", "Au", "Au", "Au", "Au", "Au", "Au", "Au", "Au", "Au", "Au", "Au", "Au", "Au", "Au", "Au", "Au", "Au", "Au", "Au", "Au", "Au"], "cell": [[12.3729, 0.0, 0.0], [0.0, 12.3729, 0.0], [0.0, 0.0, 12.3729]], "positions": [[0.001141, 0.002503, 0.005775], [0.001141, 2.047152, 2.050424], [2.04579, 0.002503, 2.050424], [2.04579, 2.047152, 0.005775], [0.001141, 0.002503, 4.131903], [0.001141, 2.06492, 6.192225], [2.063558, 0.002503, 6.192225], [2.062324, 2.063686, 4.126461], [0.001141, 0.002503, 8.252547], [0.001141, 2.047152, 10.334026], [2.04579, 0.002503, 10.334026], [2.062324, 2.063686, 8.257989], [0.001141, 4.128631, 0.005775], [0.001141, 6.188953, 2.068192], [2.062324, 4.123189, 2.066958], [2.063558, 6.188953, 0.005775], [0.001141, 4.129848, 4.13312], [0.001141, 6.188953, 6.192225], [2.06384, 4.125944, 6.192225], [2.06384, 6.188953, 4.129216], [0.001141, 4.129848, 8.251331], [0.001141, 6.188953, 10.316258], [2.062324, 4.123189, 10.317492], [2.06384, 6.188953, 8.255234], [0.001141, 8.249275, 0.005775], [0.001141, 10.330754, 2.050424], [2.062324, 8.254717, 2.066958], [2.04579, 10.330754, 0.005775], [0.001141, 8.248059, 4.13312], [0.001141, 10.312986, 6.192225], [2.06384, 8.251962, 6.192225], [2.062324, 10.31422, 4.126461], [0.001141, 8.248059, 8.251331], [0.001141, 10.330754, 10.334026], [2.062324, 8.254717, 10.317492], [2.062324, 10.31422, 8.257989], [4.127269, 0.002503, 0.005775], [4.121827, 2.063686, 2.066958], [6.187591, 0.002503, 2.068192], [6.187591, 2.06492, 0.005775], [4.128486, 0.002503, 4.13312], [4.124582, 2.065202, 6.192225], [6.187591, 0.002503, 6.192225], [6.187591, 2.065202, 4.129216], [4.128486, 0.002503, 8.251331], [4.121827, 2.063686, 10.317492], [6.187591, 0.002503, 10.316258], [6.187591, 2.065202, 8.255234], [4.128486, 4.129848, 0.005775], [4.124582, 6.188953, 2.068474], [6.187591, 4.125944, 2.068474], [6.187591, 6.188953, 0.005775], [4.124798, 4.12616, 4.129432], [4.125142, 6.188953, 6.192225], [6.187591, 4.126504, 6.192225], [6.187591, 6.188953, 4.129776], [4.124798, 4.12616, 8.255018], [4.124582, 6.188953, 10.315976], [6.187591, 4.125944, 10.315976], [6.187591, 6.188953, 8.254674], [4.128486, 8.248059, 0.005775], [4.121827, 10.31422, 2.066958], [6.187591, 8.251962, 2.068474], [6.187591, 10.312986, 0.005775], [4.124798, 8.251746, 4.129432], [4.124582, 10.312704, 6.192225], [6.187591, 8.251402, 6.192225], [6.187591, 10.312704, 4.129216], [4.124798, 8.251746, 8.255018], [4.121827, 10.31422, 10.317492], [6.187591, 8.251962, 10.315976], [6.187591, 10.312704, 8.255234], [8.247913, 0.002503, 0.005775], [8.253355, 2.063686, 2.066958], [10.329392, 0.002503, 2.050424], [10.329392, 2.047152, 0.005775], [8.246697, 0.002503, 4.13312], [8.2506, 2.065202, 6.192225], [10.311624, 0.002503, 6.192225], [10.312858, 2.063686, 4.126461], [8.246697, 0.002503, 8.251331], [8.253355, 2.063686, 10.317492], [10.329392, 0.002503, 10.334026], [10.312858, 2.063686, 8.257989], [8.246697, 4.129848, 0.005775], [8.2506, 6.188953, 2.068474], [10.312858, 4.123189, 2.066958], [10.311624, 6.188953, 0.005775], [8.250384, 4.12616, 4.129432], [8.25004, 6.188953, 6.192225], [10.311342, 4.125944, 6.192225], [10.311342, 6.188953, 4.129216], [8.250384, 4.12616, 8.255018], [8.2506, 6.188953, 10.315976], [10.312858, 4.123189, 10.317492], [10.311342, 6.188953, 8.255234], [8.246697, 8.248059, 0.005775], [8.253355, 10.31422, 2.066958], [10.312858, 8.254717, 2.066958], [10.329392, 10.330754, 0.005775], [8.250384, 8.251746, 4.129432], [8.2506, 10.312704, 6.192225], [10.311342, 8.251962, 6.192225], [10.312858, 10.31422, 4.126461], [8.250384, 8.251746, 8.255018], [8.253355, 10.31422, 10.317492], [10.312858, 8.254717, 10.317492], [10.312858, 10.31422, 8.257989]]}}, {"cell": "clean Σ9(221) tilt boundary", "k_mesh": [4, 4, 2], "energy_eV": -1263693.6479817806, "stress_GPa": [[1.8215, -0.0, -0.0], [-0.0, 0.8446, -0.0224], [-0.0, -0.0224, 0.1522]], "total_site_moment_bohr_magnetons": 0.0, "start_made_by": "relaxation in the learned potential PET-OMat", "start_angstrom": {"symbols": ["Au", "Au", "Au", "Au", "Au", "Au", "Au", "Au", "Au", "Au", "Au", "Au", "Au", "Au", "Au", "Au", "Au", "Au", "Au", "Au", "Au", "Au", "Au", "Au", "Au", "Au", "Au", "Au", "Au", "Au", "Au", "Au", "Au", "Au", "Au", "Au", "Au", "Au", "Au", "Au", "Au", "Au", "Au", "Au", "Au", "Au", "Au", "Au", "Au", "Au", "Au", "Au", "Au", "Au", "Au", "Au", "Au", "Au", "Au", "Au", "Au", "Au", "Au", "Au", "Au", "Au", "Au", "Au", "Au", "Au", "Au", "Au", "Au", "Au", "Au", "Au", "Au", "Au", "Au", "Au", "Au", "Au", "Au", "Au", "Au", "Au", "Au", "Au", "Au", "Au", "Au", "Au", "Au", "Au", "Au", "Au"], "cell": [[8.748961, -0.0, -0.0], [-0.0, 8.748961, -0.0], [-0.0, 0.874896, 22.723757]], "positions": [[0.733412, 8.960013, 17.651786], [2.191572, 2.654693, 18.190773], [0.733412, 5.008933, 18.8799], [2.191572, 7.443583, 19.701152], [0.733412, 1.157521, 20.371398], [2.191572, 3.588873, 20.951993], [0.733412, 5.997183, 21.730097], [2.191572, 8.419217, 22.417087], [0.733412, 1.274692, 0.333305], [2.191572, 3.696726, 1.020296], [0.733412, 6.105035, 1.798399], [2.191572, 8.536388, 2.378995], [0.733412, 2.250326, 3.049241], [2.191572, 4.684976, 3.870492], [0.733412, 7.039216, 4.559619], [2.191572, 0.733896, 5.098607], [2.191572, 6.579051, 16.989356], [0.733412, 2.227644, 15.759791], [2.191572, 4.598527, 15.063931], [0.733412, 7.06246, 14.569688], [2.191572, 0.665099, 13.858661], [0.733412, 3.07793, 13.030464], [2.191572, 5.591557, 12.386317], [0.733412, 8.031318, 11.790418], [2.191572, 1.662591, 10.959975], [0.733412, 4.102352, 10.364076], [2.191572, 6.615979, 9.719929], [0.733412, 9.02881, 8.891731], [2.191572, 2.631449, 8.180705], [0.733412, 5.095382, 7.686462], [2.191572, 7.466265, 6.990602], [0.733412, 3.114858, 5.761037], [3.649732, 8.960013, 17.651786], [5.107893, 2.654693, 18.190773], [3.649732, 5.008933, 18.8799], [5.107893, 7.443583, 19.701152], [3.649732, 1.157521, 20.371398], [5.107893, 3.588873, 20.951993], [3.649732, 5.997183, 21.730097], [5.107893, 8.419217, 22.417087], [3.649732, 1.274692, 0.333305], [5.107893, 3.696726, 1.020296], [3.649732, 6.105035, 1.798399], [5.107893, 8.536388, 2.378995], [3.649732, 2.250326, 3.049241], [5.107893, 4.684976, 3.870492], [3.649732, 7.039216, 4.559619], [5.107893, 0.733896, 5.098607], [5.107893, 6.579051, 16.989356], [3.649732, 2.227644, 15.759791], [5.107893, 4.598527, 15.063931], [3.649732, 7.06246, 14.569688], [5.107893, 0.665099, 13.858661], [3.649732, 3.07793, 13.030464], [5.107893, 5.591557, 12.386317], [3.649732, 8.031318, 11.790418], [5.107893, 1.662591, 10.959975], [3.649732, 4.102352, 10.364076], [5.107893, 6.615979, 9.719929], [3.649732, 9.02881, 8.891731], [5.107893, 2.631449, 8.180705], [3.649732, 5.095382, 7.686462], [5.107893, 7.466265, 6.990602], [3.649732, 3.114858, 5.761037], [6.566053, 8.960013, 17.651786], [8.024213, 2.654693, 18.190773], [6.566053, 5.008933, 18.8799], [8.024213, 7.443583, 19.701152], [6.566053, 1.157521, 20.371398], [8.024213, 3.588873, 20.951993], [6.566053, 5.997183, 21.730097], [8.024213, 8.419217, 22.417087], [6.566053, 1.274692, 0.333305], [8.024213, 3.696726, 1.020296], [6.566053, 6.105035, 1.798399], [8.024213, 8.536388, 2.378995], [6.566053, 2.250326, 3.049241], [8.024213, 4.684976, 3.870492], [6.566053, 7.039216, 4.559619], [8.024213, 0.733896, 5.098607], [8.024213, 6.579051, 16.989356], [6.566053, 2.227644, 15.759791], [8.024213, 4.598527, 15.063931], [6.566053, 7.06246, 14.569688], [8.024213, 0.665099, 13.858661], [6.566053, 3.07793, 13.030464], [8.024213, 5.591557, 12.386317], [6.566053, 8.031318, 11.790418], [8.024213, 1.662591, 10.959975], [6.566053, 4.102352, 10.364076], [8.024213, 6.615979, 9.719929], [6.566053, 9.02881, 8.891731], [8.024213, 2.631449, 8.180705], [6.566053, 5.095382, 7.686462], [8.024213, 7.466265, 6.990602], [6.566053, 3.114858, 5.761037]]}, "relaxed_by_dft_angstrom": {"symbols": ["Au", "Au", "Au", "Au", "Au", "Au", "Au", "Au", "Au", "Au", "Au", "Au", "Au", "Au", "Au", "Au", "Au", "Au", "Au", "Au", "Au", "Au", "Au", "Au", "Au", "Au", "Au", "Au", "Au", "Au", "Au", "Au", "Au", "Au", "Au", "Au", "Au", "Au", "Au", "Au", "Au", "Au", "Au", "Au", "Au", "Au", "Au", "Au", "Au", "Au", "Au", "Au", "Au", "Au", "Au", "Au", "Au", "Au", "Au", "Au", "Au", "Au", "Au", "Au", "Au", "Au", "Au", "Au", "Au", "Au", "Au", "Au", "Au", "Au", "Au", "Au", "Au", "Au", "Au", "Au", "Au", "Au", "Au", "Au", "Au", "Au", "Au", "Au", "Au", "Au", "Au", "Au", "Au", "Au", "Au", "Au"], "cell": [[8.748961, 0.0, 0.0], [0.0, 8.748961, 0.0], [0.0, 0.874896, 22.723757]], "positions": [[0.733412, 8.955521, 17.629233], [2.191572, 2.656861, 18.177018], [0.733412, 5.007063, 18.882518], [2.191572, 7.455437, 19.694462], [0.733412, 1.166417, 20.348328], [2.191572, 3.591299, 20.96301], [0.733412, 6.002419, 21.722182], [2.191572, 8.431066, 22.413244], [0.733412, 1.262843, 0.337149], [2.191572, 3.69149, 1.02821], [0.733412, 6.10261, 1.787383], [2.191572, 8.527492, 2.402065], [0.733412, 2.238472, 3.055931], [2.191572, 4.686846, 3.867875], [0.733412, 7.037048, 4.573375], [2.191572, 0.738388, 5.12116], [2.191572, 6.568374, 16.993431], [0.733412, 2.22723, 15.748321], [2.191572, 4.59751, 15.075037], [0.733412, 7.068918, 14.577137], [2.191572, 0.666951, 13.856788], [0.733412, 3.088457, 13.025806], [2.191572, 5.590352, 12.39871], [0.733412, 8.030089, 11.785881], [2.191572, 1.66382, 10.964511], [0.733412, 4.103557, 10.351683], [2.191572, 6.605452, 9.724587], [0.733412, 9.026958, 8.893605], [2.191572, 2.624991, 8.173255], [0.733412, 5.096399, 7.675355], [2.191572, 7.466679, 7.002071], [0.733412, 3.125535, 5.756962], [3.649732, 8.955521, 17.629233], [5.107893, 2.656861, 18.177018], [3.649732, 5.007063, 18.882518], [5.107893, 7.455437, 19.694462], [3.649732, 1.166417, 20.348328], [5.107893, 3.591299, 20.96301], [3.649732, 6.002419, 21.722182], [5.107893, 8.431066, 22.413244], [3.649732, 1.262843, 0.337149], [5.107893, 3.69149, 1.02821], [3.649732, 6.10261, 1.787383], [5.107893, 8.527492, 2.402065], [3.649732, 2.238472, 3.055931], [5.107893, 4.686846, 3.867875], [3.649732, 7.037048, 4.573375], [5.107893, 0.738388, 5.12116], [5.107893, 6.568374, 16.993431], [3.649732, 2.22723, 15.748321], [5.107893, 4.59751, 15.075037], [3.649732, 7.068918, 14.577137], [5.107893, 0.666951, 13.856788], [3.649732, 3.088457, 13.025806], [5.107893, 5.590352, 12.39871], [3.649732, 8.030089, 11.785881], [5.107893, 1.66382, 10.964511], [3.649732, 4.103557, 10.351683], [5.107893, 6.605452, 9.724587], [3.649732, 9.026958, 8.893605], [5.107893, 2.624991, 8.173255], [3.649732, 5.096399, 7.675355], [5.107893, 7.466679, 7.002071], [3.649732, 3.125535, 5.756962], [6.566053, 8.955521, 17.629233], [8.024213, 2.656861, 18.177018], [6.566053, 5.007063, 18.882518], [8.024213, 7.455437, 19.694462], [6.566053, 1.166417, 20.348328], [8.024213, 3.591299, 20.96301], [6.566053, 6.002419, 21.722182], [8.024213, 8.431066, 22.413244], [6.566053, 1.262843, 0.337149], [8.024213, 3.69149, 1.02821], [6.566053, 6.10261, 1.787383], [8.024213, 8.527492, 2.402065], [6.566053, 2.238472, 3.055931], [8.024213, 4.686846, 3.867875], [6.566053, 7.037048, 4.573375], [8.024213, 0.738388, 5.12116], [8.024213, 6.568374, 16.993431], [6.566053, 2.22723, 15.748321], [8.024213, 4.59751, 15.075037], [6.566053, 7.068918, 14.577137], [8.024213, 0.666951, 13.856788], [6.566053, 3.088457, 13.025806], [8.024213, 5.590352, 12.39871], [6.566053, 8.030089, 11.785881], [8.024213, 1.66382, 10.964511], [6.566053, 4.103557, 10.351683], [8.024213, 6.605452, 9.724587], [6.566053, 9.026958, 8.893605], [8.024213, 2.624991, 8.173255], [6.566053, 5.096399, 7.675355], [8.024213, 7.466679, 7.002071], [6.566053, 3.125535, 5.756962]]}}, {"cell": "Σ9(221) tilt boundary with one Mg", "site": "in place of one Au, 0.0 Å from site 10, with like sites only 2.92 Å apart, 12 neighbours at 2.80–2.96 Å and the next at 4.06", "energy_from_the_grain_eV": -0.074, "k_mesh": [4, 4, 2], "energy_eV": -1252458.2231654604, "stress_GPa": [[1.9426, -0.0, -0.0], [-0.0, 0.8878, -0.003], [-0.0, -0.003, 0.155]], "total_site_moment_bohr_magnetons": 0.0, "start_made_by": "relaxation in the learned potential PET-OMat", "start_angstrom": {"symbols": ["Au", "Au", "Au", "Au", "Au", "Au", "Au", "Au", "Au", "Au", "Au", "Au", "Au", "Au", "Au", "Au", "Au", "Au", "Au", "Au", "Au", "Au", "Au", "Au", "Au", "Au", "Au", "Au", "Au", "Au", "Au", "Au", "Au", "Au", "Au", "Au", "Au", "Au", "Au", "Au", "Au", "Au", "Au", "Au", "Au", "Au", "Au", "Au", "Au", "Au", "Au", "Au", "Au", "Au", "Au", "Au", "Au", "Au", "Au", "Au", "Au", "Au", "Au", "Au", "Au", "Au", "Au", "Au", "Au", "Au", "Au", "Au", "Au", "Au", "Au", "Au", "Au", "Au", "Au", "Au", "Au", "Au", "Au", "Au", "Au", "Au", "Mg", "Au", "Au", "Au", "Au", "Au", "Au", "Au", "Au", "Au"], "cell": [[8.748961, 0.0, 0.0], [0.0, 8.748961, 0.0], [0.0, 0.874896, 22.723757]], "positions": [[0.736799, 8.946566, 17.633169], [2.192315, 2.650913, 18.175614], [0.734047, 5.000086, 18.880783], [2.191371, 7.451046, 19.698097], [0.733952, 1.163851, 20.35203], [2.190978, 3.587112, 20.966813], [0.734205, 6.001408, 21.723566], [2.192646, 8.433702, 22.417051], [0.733873, 1.266173, 0.342852], [2.193107, 3.696851, 1.030418], [0.734495, 6.111519, 1.786844], [2.19291, 8.539265, 2.409062], [0.735785, 2.252765, 3.061924], [2.192429, 4.704617, 3.868508], [0.736184, 7.057606, 4.572275], [2.193358, 0.757194, 5.132501], [2.196539, 6.559581, 16.99795], [0.734213, 2.209445, 15.749345], [2.191671, 4.583793, 15.084347], [0.727769, 7.057639, 14.569438], [2.196208, 0.655393, 13.855101], [0.727345, 3.095971, 13.028944], [2.163249, 5.59473, 12.413557], [0.719369, 8.015553, 11.796198], [2.192325, 1.685052, 10.962331], [0.714653, 4.139673, 10.384037], [2.191604, 6.617772, 9.734417], [0.730672, 9.034923, 8.899564], [2.192855, 2.626656, 8.171747], [0.732813, 5.107457, 7.687912], [2.191765, 7.475203, 7.007788], [0.733709, 3.149148, 5.761158], [3.650676, 8.947778, 17.631205], [5.109038, 2.650913, 18.175614], [3.650676, 4.997287, 18.892045], [5.109982, 7.451046, 19.698097], [3.650676, 1.163173, 20.349797], [5.110375, 3.587112, 20.966813], [3.650676, 6.002229, 21.723599], [5.108707, 8.433702, 22.417051], [3.650676, 1.265397, 0.341465], [5.108246, 3.696851, 1.030418], [3.650676, 6.112234, 1.7884], [5.108443, 8.539265, 2.409062], [3.650676, 2.251112, 3.062027], [5.108924, 4.704617, 3.868508], [3.650676, 7.055134, 4.577762], [5.107995, 0.757194, 5.132501], [5.104814, 6.559581, 16.99795], [3.650676, 2.213817, 15.745872], [5.109682, 4.583793, 15.084347], [3.650676, 7.047338, 14.575228], [5.105145, 0.655393, 13.855101], [3.650676, 3.086404, 13.026271], [5.138104, 5.59473, 12.413557], [3.650676, 8.037011, 11.789921], [5.109028, 1.685052, 10.962331], [3.650676, 4.125574, 10.366348], [5.109749, 6.617772, 9.734417], [3.650676, 9.033715, 8.906661], [5.108498, 2.626656, 8.171747], [3.650676, 5.103114, 7.694148], [5.109588, 7.475203, 7.007788], [3.650676, 3.150329, 5.758612], [6.564554, 8.946566, 17.633169], [8.025157, 2.648359, 18.177875], [6.567306, 5.000086, 18.880783], [8.025157, 7.450595, 19.695219], [6.567401, 1.163851, 20.35203], [8.025157, 3.589838, 20.964485], [6.567148, 6.001408, 21.723566], [8.025157, 8.432409, 22.415257], [6.56748, 1.266173, 0.342852], [8.025157, 3.696217, 1.031492], [6.566858, 6.111519, 1.786844], [8.025157, 8.537999, 2.407147], [6.565568, 2.252765, 3.061924], [8.025157, 4.70549, 3.869095], [6.565169, 7.057606, 4.572275], [8.025157, 0.76116, 5.123197], [8.025157, 6.564927, 16.994748], [6.56714, 2.209445, 15.749345], [8.025157, 4.596821, 15.063989], [6.573584, 7.057639, 14.569438], [8.025157, 0.663705, 13.860519], [6.574008, 3.095971, 13.028944], [8.025157, 5.590828, 12.44845], [6.581984, 8.015553, 11.796198], [8.025157, 1.669962, 10.96445], [6.5867, 4.139673, 10.384037], [8.025157, 6.605129, 9.754572], [6.570681, 9.034923, 8.899564], [8.025157, 2.639516, 8.180578], [6.56854, 5.107457, 7.687912], [8.025157, 7.479762, 6.996507], [6.567644, 3.149148, 5.761158]]}, "relaxed_by_dft_angstrom": {"symbols": ["Au", "Au", "Au", "Au", "Au", "Au", "Au", "Au", "Au", "Au", "Au", "Au", "Au", "Au", "Au", "Au", "Au", "Au", "Au", "Au", "Au", "Au", "Au", "Au", "Au", "Au", "Au", "Au", "Au", "Au", "Au", "Au", "Au", "Au", "Au", "Au", "Au", "Au", "Au", "Au", "Au", "Au", "Au", "Au", "Au", "Au", "Au", "Au", "Au", "Au", "Au", "Au", "Au", "Au", "Au", "Au", "Au", "Au", "Au", "Au", "Au", "Au", "Au", "Au", "Au", "Au", "Au", "Au", "Au", "Au", "Au", "Au", "Au", "Au", "Au", "Au", "Au", "Au", "Au", "Au", "Au", "Au", "Au", "Au", "Au", "Au", "Mg", "Au", "Au", "Au", "Au", "Au", "Au", "Au", "Au", "Au"], "cell": [[8.748961, 0.0, 0.0], [0.0, 8.748961, 0.0], [0.0, 0.874896, 22.723757]], "positions": [[0.736799, 8.946566, 17.633169], [2.192315, 2.650913, 18.175614], [0.734047, 5.000086, 18.880783], [2.191371, 7.451046, 19.698097], [0.733952, 1.163851, 20.35203], [2.190978, 3.587112, 20.966813], [0.734205, 6.001408, 21.723566], [2.192646, 8.433702, 22.417051], [0.733873, 1.266173, 0.342852], [2.193107, 3.696851, 1.030418], [0.734495, 6.111519, 1.786844], [2.19291, 8.539265, 2.409062], [0.735785, 2.252765, 3.061924], [2.192429, 4.704617, 3.868508], [0.736184, 7.057606, 4.572275], [2.193358, 0.757194, 5.132501], [2.196539, 6.559581, 16.99795], [0.734213, 2.209445, 15.749345], [2.191671, 4.583793, 15.084347], [0.727769, 7.057639, 14.569438], [2.196208, 0.655393, 13.855101], [0.727345, 3.095971, 13.028944], [2.163249, 5.59473, 12.413557], [0.719369, 8.015553, 11.796198], [2.192325, 1.685052, 10.962331], [0.714653, 4.139673, 10.384037], [2.191604, 6.617772, 9.734417], [0.730672, 9.034923, 8.899564], [2.192855, 2.626656, 8.171747], [0.732813, 5.107457, 7.687912], [2.191765, 7.475203, 7.007788], [0.733709, 3.149148, 5.761158], [3.650676, 8.947778, 17.631205], [5.109038, 2.650913, 18.175614], [3.650676, 4.997287, 18.892045], [5.109982, 7.451046, 19.698097], [3.650676, 1.163173, 20.349797], [5.110375, 3.587112, 20.966813], [3.650676, 6.002229, 21.723599], [5.108707, 8.433702, 22.417051], [3.650676, 1.265397, 0.341465], [5.108246, 3.696851, 1.030418], [3.650676, 6.112234, 1.7884], [5.108443, 8.539265, 2.409062], [3.650676, 2.251112, 3.062027], [5.108924, 4.704617, 3.868508], [3.650676, 7.055134, 4.577762], [5.107995, 0.757194, 5.132501], [5.104814, 6.559581, 16.99795], [3.650676, 2.213817, 15.745872], [5.109682, 4.583793, 15.084347], [3.650676, 7.047338, 14.575228], [5.105145, 0.655393, 13.855101], [3.650676, 3.086404, 13.026271], [5.138104, 5.59473, 12.413557], [3.650676, 8.037011, 11.789921], [5.109028, 1.685052, 10.962331], [3.650676, 4.125574, 10.366348], [5.109749, 6.617772, 9.734417], [3.650676, 9.033715, 8.906661], [5.108498, 2.626656, 8.171747], [3.650676, 5.103114, 7.694148], [5.109588, 7.475203, 7.007788], [3.650676, 3.150329, 5.758612], [6.564554, 8.946566, 17.633169], [8.025157, 2.648359, 18.177875], [6.567306, 5.000086, 18.880783], [8.025157, 7.450595, 19.695219], [6.567401, 1.163851, 20.35203], [8.025157, 3.589838, 20.964485], [6.567148, 6.001408, 21.723566], [8.025157, 8.432409, 22.415257], [6.56748, 1.266173, 0.342852], [8.025157, 3.696217, 1.031492], [6.566858, 6.111519, 1.786844], [8.025157, 8.537999, 2.407147], [6.565568, 2.252765, 3.061924], [8.025157, 4.70549, 3.869095], [6.565169, 7.057606, 4.572275], [8.025157, 0.76116, 5.123197], [8.025157, 6.564927, 16.994748], [6.56714, 2.209445, 15.749345], [8.025157, 4.596821, 15.063989], [6.573584, 7.057639, 14.569438], [8.025157, 0.663705, 13.860519], [6.574008, 3.095971, 13.028944], [8.025157, 5.590828, 12.44845], [6.581984, 8.015553, 11.796198], [8.025157, 1.669962, 10.96445], [6.5867, 4.139673, 10.384037], [8.025157, 6.605129, 9.754572], [6.570681, 9.034923, 8.899564], [8.025157, 2.639516, 8.180578], [6.56854, 5.107457, 7.687912], [8.025157, 7.479762, 6.996507], [6.567644, 3.149148, 5.761158]]}}, {"cell": "Σ9(221) tilt boundary with one Mg", "site": "in place of one Au, 0.0 Å from site 8, with like sites only 2.91 Å apart, 12 neighbours at 2.87–3.00 Å and the next at 4.01", "energy_from_the_grain_eV": 0.013, "k_mesh": [4, 4, 2], "energy_eV": -1252458.1363424598, "stress_GPa": [[1.9708, -0.0, -0.0], [-0.0, 0.8286, -0.0504], [-0.0, -0.0504, 0.1973]], "total_site_moment_bohr_magnetons": 0.0, "start_made_by": "relaxation in the learned potential PET-OMat", "start_angstrom": {"symbols": ["Au", "Au", "Au", "Au", "Au", "Au", "Au", "Au", "Au", "Au", "Au", "Au", "Au", "Au", "Au", "Au", "Au", "Au", "Au", "Au", "Au", "Au", "Au", "Au", "Au", "Au", "Au", "Au", "Au", "Au", "Au", "Au", "Au", "Au", "Au", "Au", "Au", "Au", "Au", "Au", "Au", "Au", "Au", "Au", "Au", "Au", "Au", "Au", "Au", "Au", "Au", "Au", "Au", "Au", "Au", "Au", "Au", "Au", "Au", "Au", "Au", "Au", "Au", "Au", "Au", "Au", "Au", "Au", "Au", "Au", "Au", "Au", "Au", "Au", "Au", "Au", "Au", "Au", "Au", "Au", "Au", "Au", "Au", "Au", "Au", "Au", "Au", "Mg", "Au", "Au", "Au", "Au", "Au", "Au", "Au", "Au"], "cell": [[8.748961, 0.0, 0.0], [0.0, 8.748961, 0.0], [0.0, 0.874896, 22.723757]], "positions": [[0.734459, 8.96412, 17.628216], [2.192516, 2.653897, 18.201092], [0.736856, 5.01109, 18.882252], [2.192516, 7.457434, 19.694888], [0.733202, 1.165189, 20.355633], [2.192516, 3.593947, 20.973575], [0.734133, 6.003833, 21.726307], [2.192516, 8.427847, 22.420207], [0.733272, 1.260379, 0.34215], [2.192516, 3.689746, 1.032656], [0.734513, 6.097473, 1.796515], [2.192516, 8.522572, 2.408823], [0.734194, 2.234409, 3.059885], [2.192516, 4.680021, 3.879048], [0.733046, 7.029463, 4.584404], [2.192516, 0.731173, 5.123618], [2.192516, 6.577016, 16.988889], [0.739105, 2.249137, 15.759698], [2.192516, 4.617042, 15.060909], [0.730359, 7.086276, 14.578096], [2.192516, 0.675687, 13.8603], [0.740167, 3.094572, 13.032482], [2.192516, 5.614857, 12.395147], [0.704581, 8.044727, 11.785119], [2.192516, 1.680447, 10.973629], [0.737829, 4.128375, 10.358882], [2.192516, 6.622082, 9.72719], [0.733577, 9.0358, 8.903021], [2.192516, 2.629149, 8.186444], [0.741778, 5.096872, 7.665799], [2.192516, 7.47104, 7.012445], [0.73244, 3.110692, 5.765101], [3.650574, 8.96412, 17.628216], [5.110475, 2.662183, 18.180376], [3.648176, 5.01109, 18.882252], [5.107808, 7.457927, 19.697791], [3.65183, 1.165189, 20.355633], [5.109262, 3.595217, 20.962558], [3.6509, 6.003833, 21.726307], [5.10924, 8.428724, 22.420379], [3.65176, 1.260379, 0.34215], [5.109147, 3.688368, 1.030955], [3.650519, 6.097473, 1.796515], [5.109016, 8.523186, 2.408889], [3.650839, 2.234409, 3.059885], [5.108621, 4.679384, 3.875898], [3.651987, 7.029463, 4.584404], [5.111095, 0.732008, 5.125895], [5.108858, 6.5789, 16.992779], [3.645928, 2.249137, 15.759698], [5.109745, 4.602671, 15.078149], [3.654674, 7.086276, 14.578096], [5.124261, 0.670193, 13.834783], [3.644865, 3.094572, 13.032482], [5.122915, 5.625084, 12.404009], [3.680452, 8.044727, 11.785119], [5.11462, 1.66394, 10.983166], [3.647204, 4.128375, 10.358882], [5.116015, 6.612537, 9.738977], [3.651456, 9.0358, 8.903021], [5.109499, 2.633727, 8.192912], [3.643255, 5.096872, 7.665799], [5.111417, 7.469236, 7.014031], [3.652593, 3.110692, 5.765101], [6.566997, 8.959248, 17.63617], [8.023518, 2.662183, 18.180376], [6.566997, 5.015687, 18.878249], [8.026186, 7.457927, 19.697791], [6.566997, 1.168786, 20.354569], [8.024732, 3.595217, 20.962558], [6.566997, 6.002773, 21.724969], [8.024753, 8.428724, 22.420379], [6.566997, 1.261674, 0.341393], [8.024846, 3.688368, 1.030955], [6.566997, 6.097744, 1.79439], [8.024977, 8.523186, 2.408889], [6.566997, 2.235256, 3.062658], [8.025373, 4.679384, 3.875898], [6.566997, 7.028377, 4.582199], [8.022899, 0.732008, 5.125895], [8.025136, 6.5789, 16.992779], [6.566997, 2.22283, 15.750909], [8.024248, 4.602671, 15.078149], [6.566997, 7.076442, 14.547891], [8.009733, 0.670193, 13.834783], [6.566997, 3.103407, 13.034433], [8.011079, 5.625084, 12.404009], [6.566997, 8.046091, 11.767911], [8.019374, 1.66394, 10.983166], [6.566997, 4.111619, 10.362734], [8.017978, 6.612537, 9.738977], [6.566997, 9.02027, 8.930996], [8.024495, 2.633727, 8.192912], [6.566997, 5.097117, 7.679497], [8.022577, 7.469236, 7.014031], [6.566997, 3.119027, 5.769588]]}, "relaxed_by_dft_angstrom": {"symbols": ["Au", "Au", "Au", "Au", "Au", "Au", "Au", "Au", "Au", "Au", "Au", "Au", "Au", "Au", "Au", "Au", "Au", "Au", "Au", "Au", "Au", "Au", "Au", "Au", "Au", "Au", "Au", "Au", "Au", "Au", "Au", "Au", "Au", "Au", "Au", "Au", "Au", "Au", "Au", "Au", "Au", "Au", "Au", "Au", "Au", "Au", "Au", "Au", "Au", "Au", "Au", "Au", "Au", "Au", "Au", "Au", "Au", "Au", "Au", "Au", "Au", "Au", "Au", "Au", "Au", "Au", "Au", "Au", "Au", "Au", "Au", "Au", "Au", "Au", "Au", "Au", "Au", "Au", "Au", "Au", "Au", "Au", "Au", "Au", "Au", "Au", "Au", "Mg", "Au", "Au", "Au", "Au", "Au", "Au", "Au", "Au"], "cell": [[8.748961, 0.0, 0.0], [0.0, 8.748961, 0.0], [0.0, 0.874896, 22.723757]], "positions": [[0.734459, 8.96412, 17.628216], [2.192516, 2.653897, 18.201092], [0.736856, 5.01109, 18.882252], [2.192516, 7.457434, 19.694888], [0.733202, 1.165189, 20.355633], [2.192516, 3.593947, 20.973575], [0.734133, 6.003833, 21.726307], [2.192516, 8.427847, 22.420207], [0.733272, 1.260379, 0.34215], [2.192516, 3.689746, 1.032656], [0.734513, 6.097473, 1.796515], [2.192516, 8.522572, 2.408823], [0.734194, 2.234409, 3.059885], [2.192516, 4.680021, 3.879048], [0.733046, 7.029463, 4.584404], [2.192516, 0.731173, 5.123618], [2.192516, 6.577016, 16.988889], [0.739105, 2.249137, 15.759698], [2.192516, 4.617042, 15.060909], [0.730359, 7.086276, 14.578096], [2.192516, 0.675687, 13.8603], [0.740167, 3.094572, 13.032482], [2.192516, 5.614857, 12.395147], [0.704581, 8.044727, 11.785119], [2.192516, 1.680447, 10.973629], [0.737829, 4.128375, 10.358882], [2.192516, 6.622082, 9.72719], [0.733577, 9.0358, 8.903021], [2.192516, 2.629149, 8.186444], [0.741778, 5.096872, 7.665799], [2.192516, 7.47104, 7.012445], [0.73244, 3.110692, 5.765101], [3.650574, 8.96412, 17.628216], [5.110475, 2.662183, 18.180376], [3.648176, 5.01109, 18.882252], [5.107808, 7.457927, 19.697791], [3.65183, 1.165189, 20.355633], [5.109262, 3.595217, 20.962558], [3.6509, 6.003833, 21.726307], [5.10924, 8.428724, 22.420379], [3.65176, 1.260379, 0.34215], [5.109147, 3.688368, 1.030955], [3.650519, 6.097473, 1.796515], [5.109016, 8.523186, 2.408889], [3.650839, 2.234409, 3.059885], [5.108621, 4.679384, 3.875898], [3.651987, 7.029463, 4.584404], [5.111095, 0.732008, 5.125895], [5.108858, 6.5789, 16.992779], [3.645928, 2.249137, 15.759698], [5.109745, 4.602671, 15.078149], [3.654674, 7.086276, 14.578096], [5.124261, 0.670193, 13.834783], [3.644865, 3.094572, 13.032482], [5.122915, 5.625084, 12.404009], [3.680452, 8.044727, 11.785119], [5.11462, 1.66394, 10.983166], [3.647204, 4.128375, 10.358882], [5.116015, 6.612537, 9.738977], [3.651456, 9.0358, 8.903021], [5.109499, 2.633727, 8.192912], [3.643255, 5.096872, 7.665799], [5.111417, 7.469236, 7.014031], [3.652593, 3.110692, 5.765101], [6.566997, 8.959248, 17.63617], [8.023518, 2.662183, 18.180376], [6.566997, 5.015687, 18.878249], [8.026186, 7.457927, 19.697791], [6.566997, 1.168786, 20.354569], [8.024732, 3.595217, 20.962558], [6.566997, 6.002773, 21.724969], [8.024753, 8.428724, 22.420379], [6.566997, 1.261674, 0.341393], [8.024846, 3.688368, 1.030955], [6.566997, 6.097744, 1.79439], [8.024977, 8.523186, 2.408889], [6.566997, 2.235256, 3.062658], [8.025373, 4.679384, 3.875898], [6.566997, 7.028377, 4.582199], [8.022899, 0.732008, 5.125895], [8.025136, 6.5789, 16.992779], [6.566997, 2.22283, 15.750909], [8.024248, 4.602671, 15.078149], [6.566997, 7.076442, 14.547891], [8.009733, 0.670193, 13.834783], [6.566997, 3.103407, 13.034433], [8.011079, 5.625084, 12.404009], [6.566997, 8.046091, 11.767911], [8.019374, 1.66394, 10.983166], [6.566997, 4.111619, 10.362734], [8.017978, 6.612537, 9.738977], [6.566997, 9.02027, 8.930996], [8.024495, 2.633727, 8.192912], [6.566997, 5.097117, 7.679497], [8.022577, 7.469236, 7.014031], [6.566997, 3.119027, 5.769588]]}}, {"cell": "Σ9(221) tilt boundary with one Mg", "site": "in place of one Au, 0.0 Å from site 9, with like sites only 2.92 Å apart, 12 neighbours at 2.81–2.95 Å and the next at 4.06", "energy_from_the_grain_eV": 0.064, "k_mesh": [4, 4, 2], "energy_eV": -1252458.08496821, "stress_GPa": [[1.9627, -0.0, -0.0], [-0.0, 0.8665, -0.0249], [-0.0, -0.0249, 0.2026]], "total_site_moment_bohr_magnetons": 0.0, "start_made_by": "relaxation in the learned potential PET-OMat", "start_angstrom": {"symbols": ["Au", "Au", "Au", "Au", "Au", "Au", "Au", "Au", "Au", "Au", "Au", "Au", "Au", "Au", "Au", "Au", "Au", "Au", "Au", "Au", "Au", "Au", "Au", "Au", "Au", "Au", "Au", "Au", "Au", "Au", "Au", "Au", "Au", "Au", "Au", "Au", "Au", "Au", "Au", "Au", "Au", "Au", "Au", "Au", "Au", "Au", "Au", "Au", "Au", "Au", "Au", "Au", "Au", "Au", "Au", "Au", "Au", "Au", "Au", "Au", "Au", "Au", "Au", "Au", "Au", "Au", "Au", "Mg", "Au", "Au", "Au", "Au", "Au", "Au", "Au", "Au", "Au", "Au", "Au", "Au", "Au", "Au", "Au", "Au", "Au", "Au", "Au", "Au", "Au", "Au", "Au", "Au", "Au", "Au", "Au", "Au"], "cell": [[8.748961, 0.0, 0.0], [0.0, 8.748961, 0.0], [0.0, 0.874896, 22.723757]], "positions": [[0.729555, 8.936279, 17.636132], [2.194051, 2.638153, 18.195257], [0.722111, 5.020972, 18.904143], [2.161109, 7.458861, 19.69486], [0.72603, 1.162017, 20.343422], [2.196777, 3.611278, 20.978291], [0.718025, 6.024649, 21.703359], [2.190734, 8.445087, 22.410322], [0.731337, 1.273599, 0.342852], [2.195841, 3.698667, 1.037652], [0.730728, 6.117041, 1.77849], [2.190719, 8.535954, 2.405419], [0.73406, 2.248695, 3.062608], [2.192297, 4.699901, 3.863031], [0.733818, 7.051814, 4.570978], [2.190308, 0.748862, 5.134172], [2.189096, 6.548581, 16.999786], [0.734271, 2.232039, 15.759154], [2.194443, 4.590399, 15.073969], [0.733583, 7.065726, 14.584269], [2.192041, 0.66517, 13.873359], [0.735462, 3.081511, 13.028687], [2.192965, 5.591317, 12.404452], [0.735022, 8.034503, 11.794441], [2.193453, 1.662282, 10.965628], [0.73402, 4.104817, 10.36059], [2.193034, 6.610819, 9.733121], [0.734161, 9.028846, 8.894434], [2.192531, 2.626389, 8.173333], [0.734597, 5.099401, 7.688999], [2.192075, 7.465427, 7.003675], [0.735179, 3.144723, 5.757448], [3.650676, 8.931973, 17.635611], [5.107302, 2.638153, 18.195257], [3.650676, 5.00085, 18.891992], [5.140244, 7.458861, 19.69486], [3.650676, 1.176224, 20.34808], [5.104576, 3.611278, 20.978291], [3.650676, 6.023787, 21.724735], [5.110618, 8.445087, 22.410322], [3.650676, 1.270133, 0.341672], [5.105512, 3.698667, 1.037652], [3.650676, 6.112842, 1.782265], [5.110634, 8.535954, 2.405419], [3.650676, 2.236277, 3.070172], [5.109055, 4.699901, 3.863031], [3.650676, 7.048895, 4.572945], [5.111044, 0.748862, 5.134172], [5.112257, 6.548581, 16.999786], [3.650676, 2.222555, 15.766627], [5.10691, 4.590399, 15.073969], [3.650676, 7.066647, 14.590961], [5.109312, 0.66517, 13.873359], [3.650676, 3.079962, 13.030728], [5.108388, 5.591317, 12.404452], [3.650676, 8.033232, 11.798321], [5.1079, 1.662282, 10.965628], [3.650676, 4.102906, 10.359289], [5.108319, 6.610819, 9.733121], [3.650676, 9.028725, 8.892907], [5.108822, 2.626389, 8.173333], [3.650676, 5.100328, 7.688535], [5.109277, 7.465427, 7.003675], [3.650676, 3.143742, 5.757802], [6.571798, 8.936279, 17.636132], [8.025157, 2.658289, 18.182039], [6.579242, 5.020972, 18.904143], [8.025157, 7.474796, 19.673898], [6.575322, 1.162017, 20.343422], [8.025157, 3.593996, 20.975316], [6.583328, 6.024649, 21.703359], [8.025157, 8.439485, 22.385449], [6.570016, 1.273599, 0.342852], [8.025157, 3.706845, 1.032708], [6.570625, 6.117041, 1.77849], [8.025157, 8.543607, 2.418572], [6.567293, 2.248695, 3.062608], [8.025157, 4.701856, 3.865003], [6.567535, 7.051814, 4.570978], [8.025157, 0.754206, 5.145158], [8.025157, 6.566772, 17.010707], [6.567082, 2.232039, 15.759154], [8.025157, 4.593182, 15.076797], [6.56777, 7.065726, 14.584269], [8.025157, 0.66607, 13.869113], [6.565891, 3.081511, 13.028687], [8.025157, 5.592315, 12.408792], [6.566331, 8.034503, 11.794441], [8.025157, 1.664406, 10.965528], [6.567332, 4.104817, 10.36059], [8.025157, 6.610284, 9.735109], [6.567191, 9.028846, 8.894434], [8.025157, 2.626154, 8.173096], [6.566755, 5.099401, 7.688999], [8.025157, 7.462785, 7.005035], [6.566174, 3.144723, 5.757448]]}, "relaxed_by_dft_angstrom": {"symbols": ["Au", "Au", "Au", "Au", "Au", "Au", "Au", "Au", "Au", "Au", "Au", "Au", "Au", "Au", "Au", "Au", "Au", "Au", "Au", "Au", "Au", "Au", "Au", "Au", "Au", "Au", "Au", "Au", "Au", "Au", "Au", "Au", "Au", "Au", "Au", "Au", "Au", "Au", "Au", "Au", "Au", "Au", "Au", "Au", "Au", "Au", "Au", "Au", "Au", "Au", "Au", "Au", "Au", "Au", "Au", "Au", "Au", "Au", "Au", "Au", "Au", "Au", "Au", "Au", "Au", "Au", "Au", "Mg", "Au", "Au", "Au", "Au", "Au", "Au", "Au", "Au", "Au", "Au", "Au", "Au", "Au", "Au", "Au", "Au", "Au", "Au", "Au", "Au", "Au", "Au", "Au", "Au", "Au", "Au", "Au", "Au"], "cell": [[8.748961, 0.0, 0.0], [0.0, 8.748961, 0.0], [0.0, 0.874896, 22.723757]], "positions": [[0.729555, 8.936279, 17.636132], [2.194051, 2.638153, 18.195257], [0.722111, 5.020972, 18.904143], [2.161109, 7.458861, 19.69486], [0.72603, 1.162017, 20.343422], [2.196777, 3.611278, 20.978291], [0.718025, 6.024649, 21.703359], [2.190734, 8.445087, 22.410322], [0.731337, 1.273599, 0.342852], [2.195841, 3.698667, 1.037652], [0.730728, 6.117041, 1.77849], [2.190719, 8.535954, 2.405419], [0.73406, 2.248695, 3.062608], [2.192297, 4.699901, 3.863031], [0.733818, 7.051814, 4.570978], [2.190308, 0.748862, 5.134172], [2.189096, 6.548581, 16.999786], [0.734271, 2.232039, 15.759154], [2.194443, 4.590399, 15.073969], [0.733583, 7.065726, 14.584269], [2.192041, 0.66517, 13.873359], [0.735462, 3.081511, 13.028687], [2.192965, 5.591317, 12.404452], [0.735022, 8.034503, 11.794441], [2.193453, 1.662282, 10.965628], [0.73402, 4.104817, 10.36059], [2.193034, 6.610819, 9.733121], [0.734161, 9.028846, 8.894434], [2.192531, 2.626389, 8.173333], [0.734597, 5.099401, 7.688999], [2.192075, 7.465427, 7.003675], [0.735179, 3.144723, 5.757448], [3.650676, 8.931973, 17.635611], [5.107302, 2.638153, 18.195257], [3.650676, 5.00085, 18.891992], [5.140244, 7.458861, 19.69486], [3.650676, 1.176224, 20.34808], [5.104576, 3.611278, 20.978291], [3.650676, 6.023787, 21.724735], [5.110618, 8.445087, 22.410322], [3.650676, 1.270133, 0.341672], [5.105512, 3.698667, 1.037652], [3.650676, 6.112842, 1.782265], [5.110634, 8.535954, 2.405419], [3.650676, 2.236277, 3.070172], [5.109055, 4.699901, 3.863031], [3.650676, 7.048895, 4.572945], [5.111044, 0.748862, 5.134172], [5.112257, 6.548581, 16.999786], [3.650676, 2.222555, 15.766627], [5.10691, 4.590399, 15.073969], [3.650676, 7.066647, 14.590961], [5.109312, 0.66517, 13.873359], [3.650676, 3.079962, 13.030728], [5.108388, 5.591317, 12.404452], [3.650676, 8.033232, 11.798321], [5.1079, 1.662282, 10.965628], [3.650676, 4.102906, 10.359289], [5.108319, 6.610819, 9.733121], [3.650676, 9.028725, 8.892907], [5.108822, 2.626389, 8.173333], [3.650676, 5.100328, 7.688535], [5.109277, 7.465427, 7.003675], [3.650676, 3.143742, 5.757802], [6.571798, 8.936279, 17.636132], [8.025157, 2.658289, 18.182039], [6.579242, 5.020972, 18.904143], [8.025157, 7.474796, 19.673898], [6.575322, 1.162017, 20.343422], [8.025157, 3.593996, 20.975316], [6.583328, 6.024649, 21.703359], [8.025157, 8.439485, 22.385449], [6.570016, 1.273599, 0.342852], [8.025157, 3.706845, 1.032708], [6.570625, 6.117041, 1.77849], [8.025157, 8.543607, 2.418572], [6.567293, 2.248695, 3.062608], [8.025157, 4.701856, 3.865003], [6.567535, 7.051814, 4.570978], [8.025157, 0.754206, 5.145158], [8.025157, 6.566772, 17.010707], [6.567082, 2.232039, 15.759154], [8.025157, 4.593182, 15.076797], [6.56777, 7.065726, 14.584269], [8.025157, 0.66607, 13.869113], [6.565891, 3.081511, 13.028687], [8.025157, 5.592315, 12.408792], [6.566331, 8.034503, 11.794441], [8.025157, 1.664406, 10.965528], [6.567332, 4.104817, 10.36059], [8.025157, 6.610284, 9.735109], [6.567191, 9.028846, 8.894434], [8.025157, 2.626154, 8.173096], [6.566755, 5.099401, 7.688999], [8.025157, 7.462785, 7.005035], [6.566174, 3.144723, 5.757448]]}}, {"cell": "clean Σ11(113) tilt boundary", "k_mesh": [4, 4, 2], "energy_eV": -1263695.1050534805, "stress_GPa": [[1.6013, 0.0228, -0.0602], [0.0228, 1.009, -0.0839], [-0.0602, -0.0839, 0.1366]], "total_site_moment_bohr_magnetons": 0.0, "start_made_by": "relaxation in the learned potential PET-OMat", "start_angstrom": {"symbols": ["Au", "Au", "Au", "Au", "Au", "Au", "Au", "Au", "Au", "Au", "Au", "Au", "Au", "Au", "Au", "Au", "Au", "Au", "Au", "Au", "Au", "Au", "Au", "Au", "Au", "Au", "Au", "Au", "Au", "Au", "Au", "Au", "Au", "Au", "Au", "Au", "Au", "Au", "Au", "Au", "Au", "Au", "Au", "Au", "Au", "Au", "Au", "Au", "Au", "Au", "Au", "Au", "Au", "Au", "Au", "Au", "Au", "Au", "Au", "Au", "Au", "Au", "Au", "Au", "Au", "Au", "Au", "Au", "Au", "Au", "Au", "Au", "Au", "Au", "Au", "Au", "Au", "Au", "Au", "Au", "Au", "Au", "Au", "Au", "Au", "Au", "Au", "Au", "Au", "Au", "Au", "Au", "Au", "Au", "Au", "Au"], "cell": [[8.748961, 0.0, -0.0], [0.0, 9.672341, 0.0], [-1.45816, 0.322411, 20.203903]], "positions": [[1.474496, 0.889188, 15.903014], [1.472455, 3.501271, 17.052538], [0.012107, 1.27836, 18.371809], [0.009896, 3.880504, 19.562474], [2.925532, 1.340649, 0.649553], [2.923322, 3.942793, 1.840217], [1.462973, 1.719882, 3.159488], [1.460933, 4.331966, 4.309012], [0.013176, 3.117841, 14.535569], [1.46879, 0.89803, 13.159774], [1.469209, 3.515287, 12.022887], [0.009664, 1.307419, 10.686783], [2.925765, 3.913735, 9.525243], [1.46622, 1.705866, 8.18914], [1.466639, 4.323123, 7.052253], [2.922253, 2.103312, 5.676458], [2.932656, 5.725358, 15.903014], [2.930615, 8.337442, 17.052538], [1.470267, 6.114531, 18.371809], [1.468057, 8.716675, 19.562474], [4.383692, 6.17682, 0.649553], [4.381482, 8.778964, 1.840217], [2.921134, 6.556053, 3.159488], [2.919093, 9.168136, 4.309012], [1.471336, 7.954012, 14.535569], [2.92695, 5.734201, 13.159774], [2.927369, 8.351458, 12.022887], [1.467824, 6.143589, 10.686783], [4.383925, 8.749905, 9.525243], [2.92438, 6.542037, 8.18914], [2.924799, 9.159294, 7.052253], [4.380413, 6.939483, 5.676458], [4.390816, 0.889188, 15.903014], [4.388776, 3.501271, 17.052538], [2.928428, 1.27836, 18.371809], [2.926217, 3.880504, 19.562474], [5.841853, 1.340649, 0.649553], [5.839642, 3.942793, 1.840217], [4.379294, 1.719882, 3.159488], [4.377253, 4.331966, 4.309012], [2.929496, 3.117841, 14.535569], [4.38511, 0.89803, 13.159774], [4.385529, 3.515287, 12.022887], [2.925984, 1.307419, 10.686783], [5.842086, 3.913735, 9.525243], [4.382541, 1.705866, 8.18914], [4.382959, 4.323123, 7.052253], [5.838574, 2.103312, 5.676458], [5.848977, 5.725358, 15.903014], [5.846936, 8.337442, 17.052538], [4.386588, 6.114531, 18.371809], [4.384377, 8.716675, 19.562474], [7.300013, 6.17682, 0.649553], [7.297802, 8.778964, 1.840217], [5.837454, 6.556053, 3.159488], [5.835413, 9.168136, 4.309012], [4.387656, 7.954012, 14.535569], [5.84327, 5.734201, 13.159774], [5.843689, 8.351458, 12.022887], [4.384144, 6.143589, 10.686783], [7.300246, 8.749905, 9.525243], [5.840701, 6.542037, 8.18914], [5.84112, 9.159294, 7.052253], [7.296734, 6.939483, 5.676458], [7.307137, 0.889188, 15.903014], [7.305096, 3.501271, 17.052538], [5.844748, 1.27836, 18.371809], [5.842537, 3.880504, 19.562474], [0.009212, 1.340649, 0.649553], [0.007001, 3.942793, 1.840217], [7.295614, 1.719882, 3.159488], [7.293574, 4.331966, 4.309012], [5.845817, 3.117841, 14.535569], [7.301431, 0.89803, 13.159774], [7.30185, 3.515287, 12.022887], [5.842305, 1.307419, 10.686783], [0.009445, 3.913735, 9.525243], [7.298861, 1.705866, 8.18914], [7.29928, 4.323123, 7.052253], [0.005933, 2.103312, 5.676458], [0.016336, 5.725358, 15.903014], [0.014295, 8.337442, 17.052538], [7.302908, 6.114531, 18.371809], [7.300698, 8.716675, 19.562474], [1.467372, 6.17682, 0.649553], [1.465161, 8.778964, 1.840217], [0.004813, 6.556053, 3.159488], [0.002772, 9.168136, 4.309012], [7.303977, 7.954012, 14.535569], [0.010629, 5.734201, 13.159774], [0.011048, 8.351458, 12.022887], [7.300465, 6.143589, 10.686783], [1.467605, 8.749905, 9.525243], [0.00806, 6.542037, 8.18914], [0.008479, 9.159294, 7.052253], [1.464093, 6.939483, 5.676458]]}, "relaxed_by_dft_angstrom": {"symbols": ["Au", "Au", "Au", "Au", "Au", "Au", "Au", "Au", "Au", "Au", "Au", "Au", "Au", "Au", "Au", "Au", "Au", "Au", "Au", "Au", "Au", "Au", "Au", "Au", "Au", "Au", "Au", "Au", "Au", "Au", "Au", "Au", "Au", "Au", "Au", "Au", "Au", "Au", "Au", "Au", "Au", "Au", "Au", "Au", "Au", "Au", "Au", "Au", "Au", "Au", "Au", "Au", "Au", "Au", "Au", "Au", "Au", "Au", "Au", "Au", "Au", "Au", "Au", "Au", "Au", "Au", "Au", "Au", "Au", "Au", "Au", "Au", "Au", "Au", "Au", "Au", "Au", "Au", "Au", "Au", "Au", "Au", "Au", "Au", "Au", "Au", "Au", "Au", "Au", "Au", "Au", "Au", "Au", "Au", "Au", "Au"], "cell": [[8.748961, 0.0, 0.0], [0.0, 9.672341, 0.0], [-1.45816, 0.322411, 20.203903]], "positions": [[1.462733, 0.82337, 15.901835], [1.465332, 3.448402, 17.048125], [0.008065, 1.247848, 18.374719], [0.009498, 3.867455, 19.557189], [2.92593, 1.353698, 0.654838], [2.927363, 3.973306, 1.837307], [1.470097, 1.772751, 3.163901], [1.472696, 4.397784, 4.310191], [0.010022, 3.039723, 14.536268], [1.473554, 0.843399, 13.15572], [1.470501, 3.47619, 12.028495], [0.010741, 1.298794, 10.679949], [2.924688, 3.92236, 9.532078], [1.464928, 1.744964, 8.183531], [1.461875, 4.377754, 7.056307], [2.925407, 2.181431, 5.675758], [2.920893, 5.65954, 15.901835], [2.923492, 8.284573, 17.048125], [1.466226, 6.084018, 18.374719], [1.467659, 8.703626, 19.557189], [4.384091, 6.189869, 0.654838], [4.385524, 8.809476, 1.837307], [2.928257, 6.608922, 3.163901], [2.930856, 9.233954, 4.310191], [1.468182, 7.875893, 14.536268], [2.931714, 5.67957, 13.15572], [2.928662, 8.31236, 12.028495], [1.468901, 6.134964, 10.679949], [4.382848, 8.75853, 9.532078], [2.923088, 6.581134, 8.183531], [2.920035, 9.213925, 7.056307], [4.383567, 7.017601, 5.675758], [4.379053, 0.82337, 15.901835], [4.381652, 3.448402, 17.048125], [2.924386, 1.247848, 18.374719], [2.925819, 3.867455, 19.557189], [5.842251, 1.353698, 0.654838], [5.843684, 3.973306, 1.837307], [4.386417, 1.772751, 3.163901], [4.389017, 4.397784, 4.310191], [2.926343, 3.039723, 14.536268], [4.389874, 0.843399, 13.15572], [4.386822, 3.47619, 12.028495], [2.927061, 1.298794, 10.679949], [5.841008, 3.92236, 9.532078], [4.381248, 1.744964, 8.183531], [4.378195, 4.377754, 7.056307], [5.841727, 2.181431, 5.675758], [5.837213, 5.65954, 15.901835], [5.839812, 8.284573, 17.048125], [4.382546, 6.084018, 18.374719], [4.383979, 8.703626, 19.557189], [7.300411, 6.189869, 0.654838], [7.301844, 8.809476, 1.837307], [5.844578, 6.608922, 3.163901], [5.847177, 9.233954, 4.310191], [4.384503, 7.875893, 14.536268], [5.848035, 5.67957, 13.15572], [5.844982, 8.31236, 12.028495], [4.385221, 6.134964, 10.679949], [7.299168, 8.75853, 9.532078], [5.839408, 6.581134, 8.183531], [5.836355, 9.213925, 7.056307], [7.299887, 7.017601, 5.675758], [7.295373, 0.82337, 15.901835], [7.297973, 3.448402, 17.048125], [5.840706, 1.247848, 18.374719], [5.842139, 3.867455, 19.557189], [0.00961, 1.353698, 0.654838], [0.011043, 3.973306, 1.837307], [7.302738, 1.772751, 3.163901], [7.305337, 4.397784, 4.310191], [5.842663, 3.039723, 14.536268], [7.306195, 0.843399, 13.15572], [7.303142, 3.47619, 12.028495], [5.843382, 1.298794, 10.679949], [0.008368, 3.92236, 9.532078], [7.297568, 1.744964, 8.183531], [7.294516, 4.377754, 7.056307], [0.009086, 2.181431, 5.675758], [0.004572, 5.65954, 15.901835], [0.007172, 8.284573, 17.048125], [7.298866, 6.084018, 18.374719], [7.300299, 8.703626, 19.557189], [1.46777, 6.189869, 0.654838], [1.469203, 8.809476, 1.837307], [0.011937, 6.608922, 3.163901], [0.014536, 9.233954, 4.310191], [7.300823, 7.875893, 14.536268], [0.015394, 5.67957, 13.15572], [0.012341, 8.31236, 12.028495], [7.301542, 6.134964, 10.679949], [1.466528, 8.75853, 9.532078], [0.006767, 6.581134, 8.183531], [0.003715, 9.213925, 7.056307], [1.467247, 7.017601, 5.675758]]}}, {"cell": "Σ11(113) tilt boundary with one Mg", "site": "in place of one Au, 0.0 Å from site 3, with like sites only 2.92 Å apart, 12 neighbours at 2.89–2.98 Å and the next at 4.13", "energy_from_the_grain_eV": -0.013, "k_mesh": [4, 4, 2], "energy_eV": -1252459.6188352008, "stress_GPa": [[1.6898, 0.0221, -0.0502], [0.0221, 0.9691, -0.0664], [-0.0502, -0.0664, 0.1184]], "total_site_moment_bohr_magnetons": 0.0, "start_made_by": "relaxation in the learned potential PET-OMat", "start_angstrom": {"symbols": ["Au", "Au", "Au", "Au", "Au", "Au", "Au", "Au", "Au", "Au", "Au", "Au", "Au", "Au", "Au", "Au", "Au", "Au", "Au", "Au", "Au", "Au", "Au", "Au", "Au", "Au", "Au", "Au", "Au", "Au", "Au", "Mg", "Au", "Au", "Au", "Au", "Au", "Au", "Au", "Au", "Au", "Au", "Au", "Au", "Au", "Au", "Au", "Au", "Au", "Au", "Au", "Au", "Au", "Au", "Au", "Au", "Au", "Au", "Au", "Au", "Au", "Au", "Au", "Au", "Au", "Au", "Au", "Au", "Au", "Au", "Au", "Au", "Au", "Au", "Au", "Au", "Au", "Au", "Au", "Au", "Au", "Au", "Au", "Au", "Au", "Au", "Au", "Au", "Au", "Au", "Au", "Au", "Au", "Au", "Au", "Au"], "cell": [[8.748961, 0.0, 0.0], [0.0, 9.672341, 0.0], [-1.45816, 0.322411, 20.203903]], "positions": [[1.464933, 0.809896, 15.906007], [1.464667, 3.433903, 17.055115], [0.009779, 1.239846, 18.381099], [0.009295, 3.863436, 19.561747], [2.923864, 1.350827, 0.662367], [2.926966, 3.978726, 1.840453], [1.468806, 1.803725, 3.166942], [1.475243, 4.431469, 4.317938], [0.008264, 3.028001, 14.54333], [1.471247, 0.836249, 13.158467], [1.472033, 3.471767, 12.035495], [0.013334, 1.304724, 10.680342], [2.926079, 3.925249, 9.538458], [1.466818, 1.776161, 8.190045], [1.462672, 4.411492, 7.058487], [2.928777, 2.198216, 5.680985], [2.916679, 5.646909, 15.906468], [2.924518, 8.271824, 17.05417], [1.469235, 6.074636, 18.381524], [1.470293, 8.697972, 19.565422], [4.385488, 6.179808, 0.66003], [4.385768, 8.80444, 1.839658], [2.942959, 6.621707, 3.189255], [2.938156, 9.242669, 4.319617], [1.467252, 7.867256, 14.541151], [2.935658, 5.671371, 13.161146], [2.929064, 8.305412, 12.030989], [1.470198, 6.138225, 10.693331], [4.385774, 8.749756, 9.541959], [2.938725, 6.592671, 8.166018], [2.933206, 9.222045, 7.058893], [4.384115, 7.033482, 5.679612], [4.380291, 0.809204, 15.90612], [4.379818, 3.434868, 17.051782], [2.926109, 1.236233, 18.381229], [2.927377, 3.856096, 19.562614], [5.843747, 1.351392, 0.66208], [5.84697, 3.979123, 1.840704], [4.386094, 1.773315, 3.16283], [4.390096, 4.416657, 4.316636], [2.92456, 3.027583, 14.541023], [4.388711, 0.833876, 13.158499], [4.389172, 3.465457, 12.033675], [2.927939, 1.294511, 10.682745], [5.846145, 3.926318, 9.538259], [4.384884, 1.743455, 8.19644], [4.379397, 4.393279, 7.05923], [5.838765, 2.198615, 5.680416], [5.831077, 5.64697, 15.90212], [5.840484, 8.273141, 17.053694], [4.383023, 6.074828, 18.377495], [4.386095, 8.697363, 19.565239], [7.30374, 6.194425, 0.650398], [7.30323, 8.815836, 1.846889], [5.83233, 6.622279, 3.188736], [5.835483, 9.242392, 4.319652], [4.383869, 7.866263, 14.539654], [5.850135, 5.671527, 13.157804], [5.845954, 8.30529, 12.029981], [4.386904, 6.122601, 10.683607], [7.303659, 8.763802, 9.532437], [5.826972, 6.592939, 8.166716], [5.830328, 9.222326, 7.058847], [7.269672, 7.068604, 5.679459], [7.296697, 0.81047, 15.906002], [7.295489, 3.435653, 17.05274], [5.842698, 1.239308, 18.380331], [5.843868, 3.863568, 19.55998], [0.008941, 1.36064, 0.664114], [0.01189, 3.998494, 1.840616], [7.303533, 1.803207, 3.167503], [7.305722, 4.431985, 4.31758], [5.840413, 3.028243, 14.539896], [7.304948, 0.83572, 13.158681], [7.30642, 3.472275, 12.034694], [5.848063, 1.294981, 10.681973], [0.011756, 3.946036, 9.539301], [7.302865, 1.77647, 8.188585], [7.295138, 4.412328, 7.058205], [0.010162, 2.215608, 5.679995], [0.00403, 5.647332, 15.913334], [0.008195, 8.274988, 17.054907], [7.298423, 6.077662, 18.36948], [7.302734, 8.703346, 19.564154], [1.467139, 6.194481, 0.651372], [1.467823, 8.815585, 1.846938], [0.013551, 6.636128, 3.173166], [0.012725, 9.270987, 4.312639], [7.300075, 7.865606, 14.54038], [0.01785, 5.671649, 13.171869], [0.013465, 8.30807, 12.03188], [7.306914, 6.139849, 10.691156], [1.468191, 8.762739, 9.533047], [0.008768, 6.608462, 8.18314], [0.007666, 9.251104, 7.064506], [1.497234, 7.068196, 5.680347]]}, "relaxed_by_dft_angstrom": {"symbols": ["Au", "Au", "Au", "Au", "Au", "Au", "Au", "Au", "Au", "Au", "Au", "Au", "Au", "Au", "Au", "Au", "Au", "Au", "Au", "Au", "Au", "Au", "Au", "Au", "Au", "Au", "Au", "Au", "Au", "Au", "Au", "Mg", "Au", "Au", "Au", "Au", "Au", "Au", "Au", "Au", "Au", "Au", "Au", "Au", "Au", "Au", "Au", "Au", "Au", "Au", "Au", "Au", "Au", "Au", "Au", "Au", "Au", "Au", "Au", "Au", "Au", "Au", "Au", "Au", "Au", "Au", "Au", "Au", "Au", "Au", "Au", "Au", "Au", "Au", "Au", "Au", "Au", "Au", "Au", "Au", "Au", "Au", "Au", "Au", "Au", "Au", "Au", "Au", "Au", "Au", "Au", "Au", "Au", "Au", "Au", "Au"], "cell": [[8.748961, 0.0, 0.0], [0.0, 9.672341, 0.0], [-1.45816, 0.322411, 20.203903]], "positions": [[1.464933, 0.809896, 15.906007], [1.464667, 3.433903, 17.055115], [0.009779, 1.239846, 18.381099], [0.009295, 3.863436, 19.561747], [2.923864, 1.350827, 0.662367], [2.926966, 3.978726, 1.840453], [1.468806, 1.803725, 3.166942], [1.475243, 4.431469, 4.317938], [0.008264, 3.028001, 14.54333], [1.471247, 0.836249, 13.158467], [1.472033, 3.471767, 12.035495], [0.013334, 1.304724, 10.680342], [2.926079, 3.925249, 9.538458], [1.466818, 1.776161, 8.190045], [1.462672, 4.411492, 7.058487], [2.928777, 2.198216, 5.680985], [2.916679, 5.646909, 15.906468], [2.924518, 8.271824, 17.05417], [1.469235, 6.074636, 18.381524], [1.470293, 8.697972, 19.565422], [4.385488, 6.179808, 0.66003], [4.385768, 8.80444, 1.839658], [2.942959, 6.621707, 3.189255], [2.938156, 9.242669, 4.319617], [1.467252, 7.867256, 14.541151], [2.935658, 5.671371, 13.161146], [2.929064, 8.305412, 12.030989], [1.470198, 6.138225, 10.693331], [4.385774, 8.749756, 9.541959], [2.938725, 6.592671, 8.166018], [2.933206, 9.222045, 7.058893], [4.384115, 7.033482, 5.679612], [4.380291, 0.809204, 15.90612], [4.379818, 3.434868, 17.051782], [2.926109, 1.236233, 18.381229], [2.927377, 3.856096, 19.562614], [5.843747, 1.351392, 0.66208], [5.84697, 3.979123, 1.840704], [4.386094, 1.773315, 3.16283], [4.390096, 4.416657, 4.316636], [2.92456, 3.027583, 14.541023], [4.388711, 0.833876, 13.158499], [4.389172, 3.465457, 12.033675], [2.927939, 1.294511, 10.682745], [5.846145, 3.926318, 9.538259], [4.384884, 1.743455, 8.19644], [4.379397, 4.393279, 7.05923], [5.838765, 2.198615, 5.680416], [5.831077, 5.64697, 15.90212], [5.840484, 8.273141, 17.053694], [4.383023, 6.074828, 18.377495], [4.386095, 8.697363, 19.565239], [7.30374, 6.194425, 0.650398], [7.30323, 8.815836, 1.846889], [5.83233, 6.622279, 3.188736], [5.835483, 9.242392, 4.319652], [4.383869, 7.866263, 14.539654], [5.850135, 5.671527, 13.157804], [5.845954, 8.30529, 12.029981], [4.386904, 6.122601, 10.683607], [7.303659, 8.763802, 9.532437], [5.826972, 6.592939, 8.166716], [5.830328, 9.222326, 7.058847], [7.269672, 7.068604, 5.679459], [7.296697, 0.81047, 15.906002], [7.295489, 3.435653, 17.05274], [5.842698, 1.239308, 18.380331], [5.843868, 3.863568, 19.55998], [0.008941, 1.36064, 0.664114], [0.01189, 3.998494, 1.840616], [7.303533, 1.803207, 3.167503], [7.305722, 4.431985, 4.31758], [5.840413, 3.028243, 14.539896], [7.304948, 0.83572, 13.158681], [7.30642, 3.472275, 12.034694], [5.848063, 1.294981, 10.681973], [0.011756, 3.946036, 9.539301], [7.302865, 1.77647, 8.188585], [7.295138, 4.412328, 7.058205], [0.010162, 2.215608, 5.679995], [0.00403, 5.647332, 15.913334], [0.008195, 8.274988, 17.054907], [7.298423, 6.077662, 18.36948], [7.302734, 8.703346, 19.564154], [1.467139, 6.194481, 0.651372], [1.467823, 8.815585, 1.846938], [0.013551, 6.636128, 3.173166], [0.012725, 9.270987, 4.312639], [7.300075, 7.865606, 14.54038], [0.01785, 5.671649, 13.171869], [0.013465, 8.30807, 12.03188], [7.306914, 6.139849, 10.691156], [1.468191, 8.762739, 9.533047], [0.008768, 6.608462, 8.18314], [0.007666, 9.251104, 7.064506], [1.497234, 7.068196, 5.680347]]}}, {"cell": "Σ11(113) tilt boundary with one Mg", "site": "in place of one Au, 0.0 Å from site 4, with like sites only 2.86 Å apart, 12 neighbours at 2.84–2.96 Å and the next at 4.03", "energy_from_the_grain_eV": -0.008, "k_mesh": [4, 4, 2], "energy_eV": -1252459.614199942, "stress_GPa": [[1.7273, 0.0265, -0.0536], [0.0265, 1.0375, -0.0771], [-0.0536, -0.0771, 0.2119]], "total_site_moment_bohr_magnetons": 0.0, "start_made_by": "relaxation in the learned potential PET-OMat", "start_angstrom": {"symbols": ["Au", "Au", "Au", "Au", "Au", "Au", "Au", "Au", "Au", "Au", "Au", "Au", "Mg", "Au", "Au", "Au", "Au", "Au", "Au", "Au", "Au", "Au", "Au", "Au", "Au", "Au", "Au", "Au", "Au", "Au", "Au", "Au", "Au", "Au", "Au", "Au", "Au", "Au", "Au", "Au", "Au", "Au", "Au", "Au", "Au", "Au", "Au", "Au", "Au", "Au", "Au", "Au", "Au", "Au", "Au", "Au", "Au", "Au", "Au", "Au", "Au", "Au", "Au", "Au", "Au", "Au", "Au", "Au", "Au", "Au", "Au", "Au", "Au", "Au", "Au", "Au", "Au", "Au", "Au", "Au", "Au", "Au", "Au", "Au", "Au", "Au", "Au", "Au", "Au", "Au", "Au", "Au", "Au", "Au", "Au", "Au"], "cell": [[8.748961, 0.0, 0.0], [0.0, 9.672341, 0.0], [-1.45816, 0.322411, 20.203903]], "positions": [[1.46487, 0.810753, 15.904064], [1.464519, 3.43926, 17.052222], [0.010537, 1.243793, 18.380691], [0.008832, 3.869242, 19.563553], [2.923815, 1.360397, 0.660098], [2.92718, 3.985593, 1.835528], [1.465517, 1.79067, 3.170478], [1.472393, 4.421021, 4.308556], [0.006708, 3.031407, 14.549125], [1.477068, 0.838712, 13.156609], [1.483545, 3.471971, 12.007063], [0.012425, 1.297016, 10.685076], [2.928027, 3.936193, 9.515022], [1.480498, 1.774068, 8.195391], [1.467124, 4.399119, 7.074014], [2.924935, 2.21883, 5.675081], [2.917285, 5.648984, 15.901164], [2.926071, 8.275132, 17.049457], [1.467393, 6.080496, 18.376806], [1.469757, 8.705443, 19.561163], [4.384371, 6.197611, 0.658553], [4.382233, 8.821495, 1.84461], [2.928008, 6.629876, 3.166446], [2.922479, 9.256858, 4.320397], [1.468605, 7.864052, 14.53572], [2.934877, 5.659015, 13.157877], [2.93114, 8.298406, 12.035244], [1.485661, 6.115561, 10.671237], [4.382725, 8.768909, 9.545929], [2.927096, 6.585098, 8.192926], [2.929441, 9.24506, 7.06454], [4.382994, 7.041463, 5.683413], [4.383592, 0.810443, 15.904535], [4.378596, 3.438659, 17.050408], [2.925657, 1.243095, 18.37763], [2.926307, 3.868188, 19.559608], [5.839434, 1.359084, 0.661465], [5.843956, 3.98363, 1.84294], [4.382266, 1.790789, 3.170004], [4.386918, 4.42149, 4.309933], [2.924323, 3.022541, 14.536516], [4.385919, 0.839524, 13.156548], [4.378173, 3.472865, 12.005858], [2.931486, 1.341511, 10.671227], [5.813362, 3.922675, 9.534432], [4.376312, 1.775008, 8.196025], [4.381146, 4.399986, 7.075007], [5.838195, 2.193265, 5.685478], [5.833447, 5.647062, 15.902263], [5.840824, 8.272363, 17.053413], [4.381727, 6.081338, 18.376701], [4.3856, 8.704744, 19.563673], [7.300061, 6.196483, 0.659999], [7.29916, 8.818871, 1.847782], [5.845048, 6.624694, 3.170812], [5.838803, 9.249484, 4.320891], [4.386157, 7.865047, 14.535731], [5.848877, 5.670423, 13.154371], [5.851483, 8.315592, 12.040531], [4.375714, 6.116699, 10.670491], [7.305377, 8.756819, 9.543932], [5.846849, 6.594598, 8.192837], [5.846828, 9.221291, 7.066671], [7.301617, 7.015294, 5.68185], [7.298241, 0.808269, 15.911378], [7.295671, 3.439004, 17.06356], [5.841465, 1.242778, 18.381609], [5.839083, 3.868888, 19.562912], [0.006889, 1.359571, 0.662812], [0.007703, 3.984145, 1.842731], [7.298296, 1.784644, 3.17381], [7.303697, 4.406883, 4.319465], [5.842547, 3.031921, 14.547733], [7.306043, 0.856252, 13.167493], [7.30544, 3.478437, 12.027228], [5.85093, 1.297724, 10.685248], [0.043661, 3.921336, 9.533557], [7.303137, 1.751942, 8.188369], [7.297807, 4.383458, 7.069692], [0.011202, 2.193868, 5.685714], [0.000821, 5.647417, 15.90263], [0.010506, 8.273052, 17.052778], [7.298624, 6.081366, 18.3772], [7.301363, 8.705028, 19.564417], [1.467418, 6.198249, 0.657606], [1.467139, 8.821551, 1.845364], [0.011153, 6.624715, 3.170651], [0.006073, 9.248926, 4.321768], [7.301522, 7.865725, 14.540401], [0.020119, 5.669763, 13.155226], [0.011126, 8.315075, 12.040566], [7.305945, 6.128093, 10.687142], [1.479663, 8.767735, 9.546226], [0.009254, 6.593343, 8.192623], [0.011433, 9.220657, 7.067476], [1.470972, 7.040734, 5.683043]]}, "relaxed_by_dft_angstrom": {"symbols": ["Au", "Au", "Au", "Au", "Au", "Au", "Au", "Au", "Au", "Au", "Au", "Au", "Mg", "Au", "Au", "Au", "Au", "Au", "Au", "Au", "Au", "Au", "Au", "Au", "Au", "Au", "Au", "Au", "Au", "Au", "Au", "Au", "Au", "Au", "Au", "Au", "Au", "Au", "Au", "Au", "Au", "Au", "Au", "Au", "Au", "Au", "Au", "Au", "Au", "Au", "Au", "Au", "Au", "Au", "Au", "Au", "Au", "Au", "Au", "Au", "Au", "Au", "Au", "Au", "Au", "Au", "Au", "Au", "Au", "Au", "Au", "Au", "Au", "Au", "Au", "Au", "Au", "Au", "Au", "Au", "Au", "Au", "Au", "Au", "Au", "Au", "Au", "Au", "Au", "Au", "Au", "Au", "Au", "Au", "Au", "Au"], "cell": [[8.748961, 0.0, 0.0], [0.0, 9.672341, 0.0], [-1.45816, 0.322411, 20.203903]], "positions": [[1.46487, 0.810753, 15.904064], [1.464519, 3.43926, 17.052222], [0.010537, 1.243793, 18.380691], [0.008832, 3.869242, 19.563553], [2.923815, 1.360397, 0.660098], [2.92718, 3.985593, 1.835528], [1.465517, 1.79067, 3.170478], [1.472393, 4.421021, 4.308556], [0.006708, 3.031407, 14.549125], [1.477068, 0.838712, 13.156609], [1.483545, 3.471971, 12.007063], [0.012425, 1.297016, 10.685076], [2.928027, 3.936193, 9.515022], [1.480498, 1.774068, 8.195391], [1.467124, 4.399119, 7.074014], [2.924935, 2.21883, 5.675081], [2.917285, 5.648984, 15.901164], [2.926071, 8.275132, 17.049457], [1.467393, 6.080496, 18.376806], [1.469757, 8.705443, 19.561163], [4.384371, 6.197611, 0.658553], [4.382233, 8.821495, 1.84461], [2.928008, 6.629876, 3.166446], [2.922479, 9.256858, 4.320397], [1.468605, 7.864052, 14.53572], [2.934877, 5.659015, 13.157877], [2.93114, 8.298406, 12.035244], [1.485661, 6.115561, 10.671237], [4.382725, 8.768909, 9.545929], [2.927096, 6.585098, 8.192926], [2.929441, 9.24506, 7.06454], [4.382994, 7.041463, 5.683413], [4.383592, 0.810443, 15.904535], [4.378596, 3.438659, 17.050408], [2.925657, 1.243095, 18.37763], [2.926307, 3.868188, 19.559608], [5.839434, 1.359084, 0.661465], [5.843956, 3.98363, 1.84294], [4.382266, 1.790789, 3.170004], [4.386918, 4.42149, 4.309933], [2.924323, 3.022541, 14.536516], [4.385919, 0.839524, 13.156548], [4.378173, 3.472865, 12.005858], [2.931486, 1.341511, 10.671227], [5.813362, 3.922675, 9.534432], [4.376312, 1.775008, 8.196025], [4.381146, 4.399986, 7.075007], [5.838195, 2.193265, 5.685478], [5.833447, 5.647062, 15.902263], [5.840824, 8.272363, 17.053413], [4.381727, 6.081338, 18.376701], [4.3856, 8.704744, 19.563673], [7.300061, 6.196483, 0.659999], [7.29916, 8.818871, 1.847782], [5.845048, 6.624694, 3.170812], [5.838803, 9.249484, 4.320891], [4.386157, 7.865047, 14.535731], [5.848877, 5.670423, 13.154371], [5.851483, 8.315592, 12.040531], [4.375714, 6.116699, 10.670491], [7.305377, 8.756819, 9.543932], [5.846849, 6.594598, 8.192837], [5.846828, 9.221291, 7.066671], [7.301617, 7.015294, 5.68185], [7.298241, 0.808269, 15.911378], [7.295671, 3.439004, 17.06356], [5.841465, 1.242778, 18.381609], [5.839083, 3.868888, 19.562912], [0.006889, 1.359571, 0.662812], [0.007703, 3.984145, 1.842731], [7.298296, 1.784644, 3.17381], [7.303697, 4.406883, 4.319465], [5.842547, 3.031921, 14.547733], [7.306043, 0.856252, 13.167493], [7.30544, 3.478437, 12.027228], [5.85093, 1.297724, 10.685248], [0.043661, 3.921336, 9.533557], [7.303137, 1.751942, 8.188369], [7.297807, 4.383458, 7.069692], [0.011202, 2.193868, 5.685714], [0.000821, 5.647417, 15.90263], [0.010506, 8.273052, 17.052778], [7.298624, 6.081366, 18.3772], [7.301363, 8.705028, 19.564417], [1.467418, 6.198249, 0.657606], [1.467139, 8.821551, 1.845364], [0.011153, 6.624715, 3.170651], [0.006073, 9.248926, 4.321768], [7.301522, 7.865725, 14.540401], [0.020119, 5.669763, 13.155226], [0.011126, 8.315075, 12.040566], [7.305945, 6.128093, 10.687142], [1.479663, 8.767735, 9.546226], [0.009254, 6.593343, 8.192623], [0.011433, 9.220657, 7.067476], [1.470972, 7.040734, 5.683043]]}}, {"cell": "Σ11(113) tilt boundary with one Mg", "site": "in place of one Au, 0.0 Å from site 1, with like sites only 2.75 Å apart, 11 neighbours at 2.71–2.97 Å and the next at 3.99", "energy_from_the_grain_eV": 0.025, "k_mesh": [4, 4, 2], "energy_eV": -1252459.5810709281, "stress_GPa": [[1.7113, 0.0245, -0.0558], [0.0245, 1.0567, -0.0718], [-0.0558, -0.0718, 0.1759]], "total_site_moment_bohr_magnetons": 0.0, "start_made_by": "relaxation in the learned potential PET-OMat", "start_angstrom": {"symbols": ["Au", "Au", "Au", "Au", "Au", "Au", "Au", "Au", "Au", "Au", "Au", "Au", "Au", "Au", "Au", "Au", "Au", "Au", "Au", "Au", "Au", "Au", "Au", "Au", "Au", "Au", "Au", "Au", "Au", "Au", "Au", "Au", "Au", "Au", "Au", "Au", "Au", "Au", "Au", "Au", "Au", "Au", "Au", "Au", "Au", "Au", "Mg", "Au", "Au", "Au", "Au", "Au", "Au", "Au", "Au", "Au", "Au", "Au", "Au", "Au", "Au", "Au", "Au", "Au", "Au", "Au", "Au", "Au", "Au", "Au", "Au", "Au", "Au", "Au", "Au", "Au", "Au", "Au", "Au", "Au", "Au", "Au", "Au", "Au", "Au", "Au", "Au", "Au", "Au", "Au", "Au", "Au", "Au", "Au", "Au", "Au"], "cell": [[8.748961, 0.0, 0.0], [0.0, 9.672341, 0.0], [-1.45816, 0.322411, 20.203903]], "positions": [[1.468203, 0.811571, 15.90791], [1.466514, 3.440661, 17.058408], [0.011173, 1.243231, 18.38027], [0.004979, 3.868116, 19.558963], [2.923182, 1.35844, 0.660182], [2.925885, 3.979312, 1.840692], [1.465061, 1.792919, 3.16959], [1.478488, 4.420969, 4.31776], [0.010922, 3.026821, 14.555912], [1.47346, 0.83309, 13.16109], [1.472765, 3.470816, 12.046106], [0.014518, 1.315146, 10.692553], [2.936771, 3.923884, 9.505838], [1.467533, 1.754113, 8.189836], [1.482466, 4.389357, 7.062591], [2.934898, 2.231153, 5.694176], [2.917729, 5.649099, 15.901404], [2.926684, 8.274122, 17.051932], [1.467373, 6.080569, 18.378168], [1.470628, 8.703174, 19.563818], [4.383974, 6.192915, 0.660534], [4.382727, 8.820852, 1.846816], [2.930422, 6.62184, 3.165084], [2.922774, 9.259234, 4.317505], [1.469732, 7.864844, 14.538497], [2.936865, 5.669918, 13.152527], [2.931447, 8.303168, 12.02604], [1.474124, 6.132467, 10.678946], [4.388402, 8.747195, 9.535164], [2.935601, 6.572424, 8.166655], [2.934415, 9.234752, 7.066607], [4.383356, 7.023214, 5.67865], [4.38262, 0.811523, 15.907583], [4.380294, 3.440218, 17.052368], [2.926459, 1.24309, 18.381201], [2.926175, 3.867896, 19.564577], [5.841046, 1.358265, 0.660456], [5.844257, 3.979884, 1.840995], [4.382537, 1.796513, 3.167572], [4.388813, 4.421235, 4.360088], [2.927149, 3.028726, 14.540977], [4.389763, 0.830404, 13.160888], [4.389362, 3.461879, 12.023887], [2.934612, 1.297926, 10.684899], [5.835086, 3.92437, 9.506063], [4.386196, 1.787103, 8.180199], [4.380311, 4.402773, 7.068649], [5.83238, 2.232008, 5.693558], [5.83441, 5.649575, 15.901808], [5.842194, 8.273697, 17.053749], [4.382636, 6.080882, 18.376808], [4.385211, 8.702774, 19.564619], [7.29904, 6.195934, 0.66101], [7.29929, 8.820935, 1.846806], [5.842108, 6.622731, 3.165384], [5.840572, 9.260821, 4.316292], [4.386157, 7.864551, 14.536579], [5.849454, 5.670707, 13.152159], [5.846177, 8.302762, 12.026182], [4.387671, 6.117007, 10.673851], [7.307181, 8.771478, 9.54091], [5.830752, 6.57237, 8.166514], [5.837634, 9.234924, 7.065479], [7.299886, 7.038087, 5.682408], [7.297785, 0.810223, 15.908969], [7.293727, 3.43971, 17.049542], [5.841814, 1.242274, 18.38088], [5.844378, 3.868661, 19.558086], [0.00781, 1.360194, 0.65883], [0.010019, 3.988918, 1.846024], [7.301361, 1.792908, 3.169843], [7.299458, 4.421291, 4.317973], [5.838391, 3.029314, 14.538265], [7.305274, 0.833332, 13.162232], [7.305882, 3.471444, 12.045891], [5.844796, 1.29756, 10.684341], [0.01128, 3.931683, 9.545465], [7.305962, 1.754253, 8.188925], [7.27583, 4.389335, 7.062632], [0.009723, 2.20486, 5.680156], [0.000824, 5.649972, 15.90555], [0.009871, 8.275515, 17.053646], [7.299369, 6.082236, 18.38072], [7.302249, 8.704522, 19.565544], [1.469889, 6.195958, 0.660957], [1.467802, 8.820774, 1.847096], [0.011732, 6.627354, 3.170852], [0.00659, 9.255753, 4.320893], [7.301043, 7.865064, 14.538429], [0.018459, 5.674459, 13.158499], [0.014883, 8.307174, 12.03025], [7.302591, 6.133906, 10.678136], [1.468754, 8.77127, 9.541703], [0.009426, 6.589298, 8.192683], [0.011982, 9.226162, 7.066441], [1.466821, 7.037798, 5.681855]]}, "relaxed_by_dft_angstrom": {"symbols": ["Au", "Au", "Au", "Au", "Au", "Au", "Au", "Au", "Au", "Au", "Au", "Au", "Au", "Au", "Au", "Au", "Au", "Au", "Au", "Au", "Au", "Au", "Au", "Au", "Au", "Au", "Au", "Au", "Au", "Au", "Au", "Au", "Au", "Au", "Au", "Au", "Au", "Au", "Au", "Au", "Au", "Au", "Au", "Au", "Au", "Au", "Mg", "Au", "Au", "Au", "Au", "Au", "Au", "Au", "Au", "Au", "Au", "Au", "Au", "Au", "Au", "Au", "Au", "Au", "Au", "Au", "Au", "Au", "Au", "Au", "Au", "Au", "Au", "Au", "Au", "Au", "Au", "Au", "Au", "Au", "Au", "Au", "Au", "Au", "Au", "Au", "Au", "Au", "Au", "Au", "Au", "Au", "Au", "Au", "Au", "Au"], "cell": [[8.748961, 0.0, 0.0], [0.0, 9.672341, 0.0], [-1.45816, 0.322411, 20.203903]], "positions": [[1.468203, 0.811571, 15.90791], [1.466514, 3.440661, 17.058408], [0.011173, 1.243231, 18.38027], [0.004979, 3.868116, 19.558963], [2.923182, 1.35844, 0.660182], [2.925885, 3.979312, 1.840692], [1.465061, 1.792919, 3.16959], [1.478488, 4.420969, 4.31776], [0.010922, 3.026821, 14.555912], [1.47346, 0.83309, 13.16109], [1.472765, 3.470816, 12.046106], [0.014518, 1.315146, 10.692553], [2.936771, 3.923884, 9.505838], [1.467533, 1.754113, 8.189836], [1.482466, 4.389357, 7.062591], [2.934898, 2.231153, 5.694176], [2.917729, 5.649099, 15.901404], [2.926684, 8.274122, 17.051932], [1.467373, 6.080569, 18.378168], [1.470628, 8.703174, 19.563818], [4.383974, 6.192915, 0.660534], [4.382727, 8.820852, 1.846816], [2.930422, 6.62184, 3.165084], [2.922774, 9.259234, 4.317505], [1.469732, 7.864844, 14.538497], [2.936865, 5.669918, 13.152527], [2.931447, 8.303168, 12.02604], [1.474124, 6.132467, 10.678946], [4.388402, 8.747195, 9.535164], [2.935601, 6.572424, 8.166655], [2.934415, 9.234752, 7.066607], [4.383356, 7.023214, 5.67865], [4.38262, 0.811523, 15.907583], [4.380294, 3.440218, 17.052368], [2.926459, 1.24309, 18.381201], [2.926175, 3.867896, 19.564577], [5.841046, 1.358265, 0.660456], [5.844257, 3.979884, 1.840995], [4.382537, 1.796513, 3.167572], [4.388813, 4.421235, 4.360088], [2.927149, 3.028726, 14.540977], [4.389763, 0.830404, 13.160888], [4.389362, 3.461879, 12.023887], [2.934612, 1.297926, 10.684899], [5.835086, 3.92437, 9.506063], [4.386196, 1.787103, 8.180199], [4.380311, 4.402773, 7.068649], [5.83238, 2.232008, 5.693558], [5.83441, 5.649575, 15.901808], [5.842194, 8.273697, 17.053749], [4.382636, 6.080882, 18.376808], [4.385211, 8.702774, 19.564619], [7.29904, 6.195934, 0.66101], [7.29929, 8.820935, 1.846806], [5.842108, 6.622731, 3.165384], [5.840572, 9.260821, 4.316292], [4.386157, 7.864551, 14.536579], [5.849454, 5.670707, 13.152159], [5.846177, 8.302762, 12.026182], [4.387671, 6.117007, 10.673851], [7.307181, 8.771478, 9.54091], [5.830752, 6.57237, 8.166514], [5.837634, 9.234924, 7.065479], [7.299886, 7.038087, 5.682408], [7.297785, 0.810223, 15.908969], [7.293727, 3.43971, 17.049542], [5.841814, 1.242274, 18.38088], [5.844378, 3.868661, 19.558086], [0.00781, 1.360194, 0.65883], [0.010019, 3.988918, 1.846024], [7.301361, 1.792908, 3.169843], [7.299458, 4.421291, 4.317973], [5.838391, 3.029314, 14.538265], [7.305274, 0.833332, 13.162232], [7.305882, 3.471444, 12.045891], [5.844796, 1.29756, 10.684341], [0.01128, 3.931683, 9.545465], [7.305962, 1.754253, 8.188925], [7.27583, 4.389335, 7.062632], [0.009723, 2.20486, 5.680156], [0.000824, 5.649972, 15.90555], [0.009871, 8.275515, 17.053646], [7.299369, 6.082236, 18.38072], [7.302249, 8.704522, 19.565544], [1.469889, 6.195958, 0.660957], [1.467802, 8.820774, 1.847096], [0.011732, 6.627354, 3.170852], [0.00659, 9.255753, 4.320893], [7.301043, 7.865064, 14.538429], [0.018459, 5.674459, 13.158499], [0.014883, 8.307174, 12.03025], [7.302591, 6.133906, 10.678136], [1.468754, 8.77127, 9.541703], [0.009426, 6.589298, 8.192683], [0.011982, 9.226162, 7.066441], [1.466821, 7.037798, 5.681855]]}}, {"cell": "clean Σ5(100) twist boundary", "k_mesh": [4, 4, 2], "energy_eV": -1316346.947718376, "stress_GPa": [[1.8846, -0.038, -0.0541], [-0.038, 1.7833, 0.018], [-0.0541, 0.018, 0.1908]], "total_site_moment_bohr_magnetons": 0.0, "start_made_by": "relaxation in the learned potential PET-OMat", "start_angstrom": {"symbols": ["Au", "Au", "Au", "Au", "Au", "Au", "Au", "Au", "Au", "Au", "Au", "Au", "Au", "Au", "Au", "Au", "Au", "Au", "Au", "Au", "Au", "Au", "Au", "Au", "Au", "Au", "Au", "Au", "Au", "Au", "Au", "Au", "Au", "Au", "Au", "Au", "Au", "Au", "Au", "Au", "Au", "Au", "Au", "Au", "Au", "Au", "Au", "Au", "Au", "Au", "Au", "Au", "Au", "Au", "Au", "Au", "Au", "Au", "Au", "Au", "Au", "Au", "Au", "Au", "Au", "Au", "Au", "Au", "Au", "Au", "Au", "Au", "Au", "Au", "Au", "Au", "Au", "Au", "Au", "Au", "Au", "Au", "Au", "Au", "Au", "Au", "Au", "Au", "Au", "Au", "Au", "Au", "Au", "Au", "Au", "Au", "Au", "Au", "Au", "Au"], "cell": [[8.748961, -2.91632, 0.0], [2.91632, 8.748961, 0.0], [1.749792, -0.583264, 21.268301]], "positions": [[10.52832, 2.248546, 17.20622], [4.685574, 2.324675, 16.860195], [4.673985, 5.31329, 17.206249], [7.675675, 2.337467, 17.205697], [10.43812, -0.601266, 17.205359], [11.928068, 3.802462, 19.191777], [6.127068, 3.735578, 19.197805], [9.05504, 0.870618, 19.289798], [3.24663, 0.924336, 19.188972], [3.276237, 3.7679, 19.193999], [0.018773, 0.001207, 0.010574], [10.527249, -0.582976, 21.277035], [10.520151, 2.338549, 21.267928], [2.93247, 2.913242, 0.02152], [2.925372, 5.834768, 0.012413], [1.524553, 1.449329, 2.097671], [10.176384, 1.483891, 2.09545], [10.205991, 4.327455, 2.100476], [4.397581, 4.381173, 1.99965], [7.325553, 1.516214, 2.091643], [2.9243, 3.003246, 4.083229], [3.014501, 5.853057, 4.08409], [5.776946, 2.914324, 4.083752], [8.778636, -0.061499, 4.0832], [8.767047, 2.927117, 4.429254], [2.695462, 1.97962, 14.71824], [10.855504, 3.252784, 14.71735], [4.333188, 4.31359, 14.71738], [6.668658, 2.67314, 14.717902], [9.053063, 0.868845, 15.063404], [4.685056, 2.32728, 12.633801], [4.145741, 6.396571, 12.731822], [9.364015, -1.114792, 12.734627], [8.74641, 2.862464, 12.725794], [11.046468, 1.177823, 12.729601], [9.642631, -3.206745, 10.644724], [9.058894, 0.871101, 10.633778], [2.635133, 2.047729, 10.646564], [10.817488, 3.204062, 10.642885], [4.393726, 4.380691, 10.655671], [8.767564, 2.924512, 8.655648], [2.406153, 4.073968, 8.559848], [4.706211, 2.389328, 8.563655], [4.088606, 6.366584, 8.554822], [9.30688, -1.14478, 8.557627], [10.757159, 3.272172, 6.571209], [4.399557, 4.382946, 6.226045], [6.783963, 2.578652, 6.571547], [9.119432, 0.938202, 6.572069], [2.597117, 1.999008, 6.572098], [4.695679, -0.667775, 17.20622], [10.518215, 5.240995, 16.860195], [7.590305, -0.519351, 17.206249], [1.843034, -0.578853, 17.205697], [7.521799, 5.231375, 17.205359], [6.095427, 0.886142, 19.191777], [9.043388, -2.097063, 19.197805], [6.138719, 6.703259, 19.289798], [9.079271, 3.840657, 19.188972], [9.108878, 6.684221, 19.193999], [5.851414, 2.917528, 0.010574], [7.610928, 5.249665, 21.277035], [4.68751, -0.577771, 21.267928], [8.765111, 5.829563, 0.02152], [5.841692, 0.002127, 0.012413], [7.357194, 4.36565, 2.097671], [4.343743, -1.432429, 2.09545], [4.37335, 1.411135, 2.100476], [7.313901, -1.451468, 1.99965], [4.409232, 7.348855, 2.091643], [8.756941, 5.919566, 4.083229], [5.930821, 0.020416, 4.08409], [11.609587, 5.830644, 4.083752], [5.862316, 5.771142, 4.0832], [2.934406, 0.010796, 4.429254], [8.528103, 4.89594, 14.71824], [5.022863, 0.336463, 14.71735], [7.249509, -1.519051, 14.71738], [9.584978, -3.159501, 14.717902], [6.136743, 6.701486, 15.063404], [10.517697, 5.2436, 12.633801], [7.062061, 0.56393, 12.731822], [6.447695, 4.717849, 12.734627], [2.913769, -0.053857, 12.725794], [5.213827, -1.738497, 12.729601], [6.72631, 2.625896, 10.644724], [6.142574, 6.703742, 10.633778], [8.467774, 4.96405, 10.646564], [4.984847, 0.287742, 10.642885], [7.310047, -1.45195, 10.655671], [2.934923, 0.008191, 8.655648], [5.322473, -1.758673, 8.559848], [10.538852, 5.305648, 8.563655], [7.004926, 0.533943, 8.554822], [6.39056, 4.687861, 8.557627], [4.924518, 0.355851, 6.571209], [7.315878, -1.449695, 6.226045], [3.867642, 8.411293, 6.571547], [6.203112, 6.770843, 6.572069], [8.429758, 4.915328, 6.572098]]}, "relaxed_by_dft_angstrom": {"symbols": ["Au", "Au", "Au", "Au", "Au", "Au", "Au", "Au", "Au", "Au", "Au", "Au", "Au", "Au", "Au", "Au", "Au", "Au", "Au", "Au", "Au", "Au", "Au", "Au", "Au", "Au", "Au", "Au", "Au", "Au", "Au", "Au", "Au", "Au", "Au", "Au", "Au", "Au", "Au", "Au", "Au", "Au", "Au", "Au", "Au", "Au", "Au", "Au", "Au", "Au", "Au", "Au", "Au", "Au", "Au", "Au", "Au", "Au", "Au", "Au", "Au", "Au", "Au", "Au", "Au", "Au", "Au", "Au", "Au", "Au", "Au", "Au", "Au", "Au", "Au", "Au", "Au", "Au", "Au", "Au", "Au", "Au", "Au", "Au", "Au", "Au", "Au", "Au", "Au", "Au", "Au", "Au", "Au", "Au", "Au", "Au", "Au", "Au", "Au", "Au"], "cell": [[8.748961, -2.91632, 0.0], [2.91632, 8.748961, 0.0], [1.749792, -0.583264, 21.268301]], "positions": [[10.526207, 2.264002, 17.208182], [4.684093, 2.327112, 16.847706], [4.674184, 5.304876, 17.207951], [7.659124, 2.337966, 17.210229], [10.451172, -0.59909, 17.207412], [11.932421, 3.810074, 19.191038], [6.125629, 3.748337, 19.205041], [9.05925, 0.8701, 19.289341], [3.245659, 0.915497, 19.188831], [3.271506, 3.769402, 19.191925], [0.018774, 0.001207, 0.010574], [10.532606, -0.584734, 21.27878], [10.524332, 2.340078, 21.271041], [2.928289, 2.911713, 0.018408], [2.920015, 5.836526, 0.010669], [1.5202, 1.441717, 2.098411], [10.181115, 1.48239, 2.097524], [10.206961, 4.336295, 2.100617], [4.393371, 4.381691, 2.000107], [7.326992, 1.503454, 2.084407], [2.926414, 2.98779, 4.081267], [3.001449, 5.850881, 4.082037], [5.793497, 2.913825, 4.07922], [8.778437, -0.053084, 4.081498], [8.768527, 2.92468, 4.441743], [2.686326, 1.989192, 14.716188], [10.850295, 3.246172, 14.715649], [4.344153, 4.324686, 14.715418], [6.682198, 2.663608, 14.71337], [9.05571, 0.869907, 15.075893], [4.681378, 2.329391, 12.634258], [4.146825, 6.405272, 12.732562], [9.359488, -1.122446, 12.734768], [8.755216, 2.871808, 12.718558], [11.051153, 1.176186, 12.731675], [9.642631, -3.206745, 10.644724], [9.061322, 0.867369, 10.63689], [2.629792, 2.049537, 10.64482], [10.822828, 3.202255, 10.644629], [4.391299, 4.384423, 10.652558], [8.771243, 2.922401, 8.655191], [2.401467, 4.075605, 8.557774], [4.697404, 2.379983, 8.570891], [4.093133, 6.374237, 8.554681], [9.305796, -1.153481, 8.556887], [10.766295, 3.262599, 6.573261], [4.396911, 4.381885, 6.213555], [6.770423, 2.588183, 6.576078], [9.108468, 0.927105, 6.574031], [2.602325, 2.005619, 6.5738], [4.693566, -0.652319, 17.208182], [10.516734, 5.243432, 16.847706], [7.590505, -0.527765, 17.207951], [1.826484, -0.578354, 17.210229], [7.534852, 5.233551, 17.207412], [6.09978, 0.893754, 19.191038], [9.041949, -2.084303, 19.205041], [6.142929, 6.702741, 19.289341], [9.0783, 3.831817, 19.188831], [9.104147, 6.685722, 19.191925], [5.851414, 2.917528, 0.010574], [7.616285, 5.247906, 21.27878], [4.691691, -0.576242, 21.271041], [8.760929, 5.828033, 0.018408], [5.836336, 0.003885, 0.010669], [7.352841, 4.358038, 2.098411], [4.348474, -1.433931, 2.097524], [4.374321, 1.419974, 2.100617], [7.309692, -1.450949, 2.000107], [4.410671, 7.336095, 2.084407], [8.759055, 5.90411, 4.081267], [5.917769, 0.018241, 4.082037], [11.626137, 5.830146, 4.07922], [5.862116, 5.779556, 4.081498], [2.935887, 0.008359, 4.441743], [8.518966, 4.905513, 14.716188], [5.017655, 0.329852, 14.715649], [7.260473, -1.507954, 14.715418], [9.598518, -3.169032, 14.71337], [6.139389, 6.702547, 15.075893], [10.514018, 5.245711, 12.634258], [7.063145, 0.572632, 12.732562], [6.443167, 4.710195, 12.734768], [2.922576, -0.044512, 12.718558], [5.218513, -1.740134, 12.731675], [6.72631, 2.625896, 10.644724], [6.145001, 6.700009, 10.63689], [8.462433, 4.965857, 10.64482], [4.990188, 0.285934, 10.644629], [7.307619, -1.448218, 10.652558], [2.938603, 0.00608, 8.655191], [5.317788, -1.757035, 8.557774], [10.530045, 5.296304, 8.570891], [7.009453, 0.541597, 8.554681], [6.389475, 4.67916, 8.556887], [4.933654, 0.346279, 6.573261], [7.313232, -1.450756, 6.213555], [3.854103, 8.420824, 6.576078], [6.192147, 6.759746, 6.574031], [8.434966, 4.92194, 6.5738]]}}, {"cell": "Σ5(100) twist boundary with one Mg", "site": "in place of one Au, 0.1 Å from site 3, 12 neighbours at 2.82–3.09 Å and the next at 4.06", "energy_from_the_grain_eV": -0.086, "k_mesh": [4, 4, 2], "energy_eV": -1305111.5344189962, "stress_GPa": [[1.9219, -0.0115, -0.0378], [-0.0115, 1.8392, -0.0549], [-0.0378, -0.0549, 0.3238]], "total_site_moment_bohr_magnetons": 0.0, "start_made_by": "relaxation in the learned potential PET-OMat", "start_angstrom": {"symbols": ["Au", "Au", "Au", "Au", "Au", "Au", "Au", "Au", "Au", "Au", "Au", "Au", "Au", "Au", "Au", "Au", "Au", "Au", "Au", "Au", "Au", "Au", "Au", "Au", "Au", "Au", "Au", "Au", "Au", "Au", "Au", "Au", "Au", "Au", "Au", "Au", "Au", "Au", "Au", "Au", "Au", "Au", "Au", "Au", "Au", "Au", "Au", "Au", "Au", "Au", "Au", "Au", "Au", "Au", "Au", "Au", "Au", "Au", "Au", "Au", "Au", "Au", "Au", "Au", "Au", "Au", "Au", "Au", "Au", "Mg", "Au", "Au", "Au", "Au", "Au", "Au", "Au", "Au", "Au", "Au", "Au", "Au", "Au", "Au", "Au", "Au", "Au", "Au", "Au", "Au", "Au", "Au", "Au", "Au", "Au", "Au", "Au", "Au", "Au", "Au"], "cell": [[8.748961, -2.91632, 0.0], [2.91632, 8.748961, 0.0], [1.749792, -0.583264, 21.268301]], "positions": [[10.546584, 2.238897, 17.202649], [4.683507, 2.325575, 16.854389], [4.686551, 5.283825, 17.228207], [7.672491, 2.33248, 17.210048], [10.440382, -0.629664, 17.208363], [11.936821, 3.784484, 19.210219], [6.135578, 3.724711, 19.216284], [9.064596, 0.854234, 19.293021], [3.243821, 0.890304, 19.201265], [3.272245, 3.739044, 19.192234], [0.038381, -0.040006, 0.042697], [10.542432, -0.61004, 21.282917], [10.523529, 2.319728, 21.276758], [2.930386, 2.877661, 0.025733], [2.935892, 5.814119, 0.030086], [1.536477, 1.362722, 2.106582], [10.173518, 1.451994, 2.09881], [10.223218, 4.31023, 2.092498], [4.391197, 4.359769, 2.009809], [7.335205, 1.473939, 2.097393], [2.930641, 2.944134, 4.066166], [2.993444, 5.806164, 4.062427], [5.782401, 2.872261, 4.088986], [8.80016, -0.097582, 4.10049], [8.7527, 2.928594, 4.441206], [2.692887, 2.018085, 14.717699], [10.844655, 3.272748, 14.725087], [4.342087, 4.350939, 14.719475], [6.680761, 2.689575, 14.722358], [9.056773, 0.879013, 15.080352], [4.683793, 2.354953, 12.639448], [4.144596, 6.437151, 12.740921], [9.362259, -1.094587, 12.739612], [8.753425, 2.900885, 12.720606], [11.051171, 1.209153, 12.735861], [9.642885, -3.168007, 10.6492], [9.062306, 0.90339, 10.641836], [2.630407, 2.088477, 10.646667], [10.822284, 3.239096, 10.64628], [4.387436, 4.419119, 10.656132], [8.774908, 2.957936, 8.653991], [2.399632, 4.125895, 8.549588], [4.691862, 2.416743, 8.575539], [4.08531, 6.416963, 8.553464], [9.303524, -1.102836, 8.566204], [10.763899, 3.324852, 6.554509], [4.383939, 4.397978, 6.211666], [6.766373, 2.639235, 6.59084], [9.1029, 0.972475, 6.564239], [2.593783, 2.043958, 6.581696], [4.68872, -0.659204, 17.214912], [10.51359, 5.24552, 16.854366], [7.58342, -0.526849, 17.211458], [1.815746, -0.605137, 17.226038], [7.541635, 5.22305, 17.217834], [6.101829, 0.878282, 19.19381], [9.04032, -2.102154, 19.209491], [6.149581, 6.683779, 19.299933], [9.093654, 3.811495, 19.184716], [9.107359, 6.671388, 19.199017], [5.850835, 2.887278, 0.016196], [7.615694, 5.222658, 21.296044], [4.687672, -0.624816, 21.298875], [8.765919, 5.808251, 0.027732], [5.846009, -0.029936, 0.016224], [7.340664, 4.326972, 2.108438], [4.322813, -1.475738, 2.113845], [4.39154, 1.370931, 2.099437], [7.336241, -1.471213, 2.008557], [4.416562, 7.266912, 2.099379], [8.788318, 5.871605, 4.069362], [5.927875, -0.026497, 4.088063], [11.659332, 5.761101, 4.058918], [5.857983, 5.765395, 4.089661], [2.921661, -0.017577, 4.422662], [8.51462, 4.932107, 14.71618], [5.019313, 0.346733, 14.727372], [7.262012, -1.490362, 14.714455], [9.604426, -3.140768, 14.726637], [6.136626, 6.712979, 15.086873], [10.516133, 5.271902, 12.638777], [7.063352, 0.602777, 12.739582], [6.440664, 4.738863, 12.737585], [2.924464, -0.016356, 12.724634], [5.218632, -1.71088, 12.732722], [6.726311, 2.664643, 10.646861], [6.139709, 6.736508, 10.642475], [8.461236, 5.002923, 10.643535], [4.990808, 0.32096, 10.6481], [7.306242, -1.413159, 10.656337], [2.938762, 0.04342, 8.657213], [5.309733, -1.708916, 8.556762], [10.523771, 5.338479, 8.575815], [7.007481, 0.58464, 8.558934], [6.382086, 4.725207, 8.565263], [4.930052, 0.395962, 6.562469], [7.302978, -1.429846, 6.229016], [3.844635, 8.481814, 6.588181], [6.176147, 6.799031, 6.572385], [8.419127, 4.966863, 6.582706]]}, "relaxed_by_dft_angstrom": {"symbols": ["Au", "Au", "Au", "Au", "Au", "Au", "Au", "Au", "Au", "Au", "Au", "Au", "Au", "Au", "Au", "Au", "Au", "Au", "Au", "Au", "Au", "Au", "Au", "Au", "Au", "Au", "Au", "Au", "Au", "Au", "Au", "Au", "Au", "Au", "Au", "Au", "Au", "Au", "Au", "Au", "Au", "Au", "Au", "Au", "Au", "Au", "Au", "Au", "Au", "Au", "Au", "Au", "Au", "Au", "Au", "Au", "Au", "Au", "Au", "Au", "Au", "Au", "Au", "Au", "Au", "Au", "Au", "Au", "Au", "Mg", "Au", "Au", "Au", "Au", "Au", "Au", "Au", "Au", "Au", "Au", "Au", "Au", "Au", "Au", "Au", "Au", "Au", "Au", "Au", "Au", "Au", "Au", "Au", "Au", "Au", "Au", "Au", "Au", "Au", "Au"], "cell": [[8.748961, -2.91632, 0.0], [2.91632, 8.748961, 0.0], [1.749792, -0.583264, 21.268301]], "positions": [[10.546584, 2.238897, 17.202649], [4.683507, 2.325575, 16.854389], [4.686551, 5.283825, 17.228207], [7.672491, 2.33248, 17.210048], [10.440382, -0.629664, 17.208363], [11.936821, 3.784484, 19.210219], [6.135578, 3.724711, 19.216284], [9.064596, 0.854234, 19.293021], [3.243821, 0.890304, 19.201265], [3.272245, 3.739044, 19.192234], [0.038381, -0.040006, 0.042697], [10.542432, -0.61004, 21.282917], [10.523529, 2.319728, 21.276758], [2.930386, 2.877661, 0.025733], [2.935892, 5.814119, 0.030086], [1.536477, 1.362722, 2.106582], [10.173518, 1.451994, 2.09881], [10.223218, 4.31023, 2.092498], [4.391197, 4.359769, 2.009809], [7.335205, 1.473939, 2.097393], [2.930641, 2.944134, 4.066166], [2.993444, 5.806164, 4.062427], [5.782401, 2.872261, 4.088986], [8.80016, -0.097582, 4.10049], [8.7527, 2.928594, 4.441206], [2.692887, 2.018085, 14.717699], [10.844655, 3.272748, 14.725087], [4.342087, 4.350939, 14.719475], [6.680761, 2.689575, 14.722358], [9.056773, 0.879013, 15.080352], [4.683793, 2.354953, 12.639448], [4.144596, 6.437151, 12.740921], [9.362259, -1.094587, 12.739612], [8.753425, 2.900885, 12.720606], [11.051171, 1.209153, 12.735861], [9.642885, -3.168007, 10.6492], [9.062306, 0.90339, 10.641836], [2.630407, 2.088477, 10.646667], [10.822284, 3.239096, 10.64628], [4.387436, 4.419119, 10.656132], [8.774908, 2.957936, 8.653991], [2.399632, 4.125895, 8.549588], [4.691862, 2.416743, 8.575539], [4.08531, 6.416963, 8.553464], [9.303524, -1.102836, 8.566204], [10.763899, 3.324852, 6.554509], [4.383939, 4.397978, 6.211666], [6.766373, 2.639235, 6.59084], [9.1029, 0.972475, 6.564239], [2.593783, 2.043958, 6.581696], [4.68872, -0.659204, 17.214912], [10.51359, 5.24552, 16.854366], [7.58342, -0.526849, 17.211458], [1.815746, -0.605137, 17.226038], [7.541635, 5.22305, 17.217834], [6.101829, 0.878282, 19.19381], [9.04032, -2.102154, 19.209491], [6.149581, 6.683779, 19.299933], [9.093654, 3.811495, 19.184716], [9.107359, 6.671388, 19.199017], [5.850835, 2.887278, 0.016196], [7.615694, 5.222658, 21.296044], [4.687672, -0.624816, 21.298875], [8.765919, 5.808251, 0.027732], [5.846009, -0.029936, 0.016224], [7.340664, 4.326972, 2.108438], [4.322813, -1.475738, 2.113845], [4.39154, 1.370931, 2.099437], [7.336241, -1.471213, 2.008557], [4.416562, 7.266912, 2.099379], [8.788318, 5.871605, 4.069362], [5.927875, -0.026497, 4.088063], [11.659332, 5.761101, 4.058918], [5.857983, 5.765395, 4.089661], [2.921661, -0.017577, 4.422662], [8.51462, 4.932107, 14.71618], [5.019313, 0.346733, 14.727372], [7.262012, -1.490362, 14.714455], [9.604426, -3.140768, 14.726637], [6.136626, 6.712979, 15.086873], [10.516133, 5.271902, 12.638777], [7.063352, 0.602777, 12.739582], [6.440664, 4.738863, 12.737585], [2.924464, -0.016356, 12.724634], [5.218632, -1.71088, 12.732722], [6.726311, 2.664643, 10.646861], [6.139709, 6.736508, 10.642475], [8.461236, 5.002923, 10.643535], [4.990808, 0.32096, 10.6481], [7.306242, -1.413159, 10.656337], [2.938762, 0.04342, 8.657213], [5.309733, -1.708916, 8.556762], [10.523771, 5.338479, 8.575815], [7.007481, 0.58464, 8.558934], [6.382086, 4.725207, 8.565263], [4.930052, 0.395962, 6.562469], [7.302978, -1.429846, 6.229016], [3.844635, 8.481814, 6.588181], [6.176147, 6.799031, 6.572385], [8.419127, 4.966863, 6.582706]]}}, {"cell": "Σ5(100) twist boundary with one Mg", "site": "in place of one Au, 0.1 Å from site 5, 12 neighbours at 2.86–2.95 Å and the next at 4.10", "energy_from_the_grain_eV": -0.005, "k_mesh": [4, 4, 2], "energy_eV": -1305111.4533603801, "stress_GPa": [[1.9114, -0.0336, -0.081], [-0.0336, 1.8143, 0.0149], [-0.081, 0.0149, 0.2816]], "total_site_moment_bohr_magnetons": 0.0, "start_made_by": "relaxation in the learned potential PET-OMat", "start_angstrom": {"symbols": ["Au", "Au", "Au", "Au", "Au", "Au", "Au", "Au", "Au", "Au", "Au", "Au", "Au", "Au", "Au", "Au", "Au", "Au", "Au", "Au", "Au", "Au", "Au", "Au", "Au", "Au", "Au", "Au", "Au", "Au", "Au", "Au", "Au", "Au", "Au", "Au", "Au", "Au", "Au", "Au", "Au", "Au", "Au", "Au", "Au", "Au", "Au", "Au", "Au", "Au", "Au", "Au", "Au", "Au", "Au", "Au", "Au", "Au", "Au", "Au", "Au", "Au", "Au", "Au", "Au", "Au", "Au", "Au", "Au", "Au", "Au", "Au", "Au", "Au", "Au", "Au", "Au", "Au", "Au", "Au", "Mg", "Au", "Au", "Au", "Au", "Au", "Au", "Au", "Au", "Au", "Au", "Au", "Au", "Au", "Au", "Au", "Au", "Au", "Au", "Au"], "cell": [[8.748961, -2.91632, 0.0], [2.91632, 8.748961, 0.0], [1.749792, -0.583264, 21.268301]], "positions": [[10.525397, 2.263602, 17.216391], [4.683752, 2.328734, 16.838887], [4.679405, 5.294789, 17.213009], [7.658854, 2.33851, 17.210999], [10.463682, -0.606637, 17.211626], [11.936273, 3.802627, 19.194785], [6.132881, 3.744232, 19.209411], [9.066578, 0.868988, 19.297211], [3.255148, 0.910501, 19.19045], [3.279339, 3.764474, 19.194522], [0.023049, -0.004126, 0.017792], [10.53957, -0.588045, 21.28187], [10.528453, 2.338626, 21.27751], [2.93291, 2.908381, 0.022466], [2.92512, 5.831769, 0.015399], [1.519649, 1.4385, 2.103153], [10.181918, 1.48039, 2.101674], [10.208539, 4.334535, 2.106777], [4.395383, 4.379094, 2.006546], [7.329417, 1.500055, 2.088694], [2.923372, 2.984009, 4.08244], [2.997467, 5.848808, 4.089159], [5.789314, 2.904514, 4.084564], [8.777254, -0.052903, 4.089985], [8.769044, 2.928993, 4.451266], [2.67381, 2.045182, 14.703184], [10.868971, 3.25583, 14.709042], [4.378243, 4.345388, 14.704192], [6.683473, 2.632429, 14.707511], [9.053468, 0.875549, 15.083694], [4.67999, 2.339479, 12.622721], [4.143456, 6.447852, 12.737569], [9.327417, -1.109636, 12.741478], [8.775832, 2.876712, 12.722861], [11.070237, 1.198473, 12.720565], [9.614736, -3.188452, 10.679791], [9.058867, 0.876123, 10.637548], [2.622171, 2.068747, 10.638193], [10.822188, 3.24115, 10.680753], [4.395991, 4.402823, 10.648393], [8.777707, 2.929803, 8.667248], [2.409044, 4.084895, 8.550497], [4.69884, 2.386996, 8.570691], [4.093781, 6.393305, 8.572587], [9.303497, -1.141171, 8.568497], [10.770854, 3.269872, 6.585482], [4.387575, 4.384052, 6.215069], [6.774251, 2.614093, 6.580774], [9.105751, 0.936701, 6.579274], [2.596417, 2.004784, 6.573828], [4.709113, -0.650542, 17.208559], [10.51681, 5.243228, 16.830974], [7.611086, -0.53563, 17.222778], [1.830468, -0.592814, 17.22047], [7.543887, 5.240579, 17.221402], [6.106994, 0.890982, 19.193482], [9.053962, -2.092537, 19.210392], [6.15029, 6.700464, 19.299049], [9.083276, 3.829991, 19.191507], [9.114649, 6.68431, 19.197485], [5.85542, 2.914553, 0.014664], [7.62256, 5.243995, 21.286128], [4.696317, -0.578954, 21.276354], [8.765478, 5.82391, 0.02289], [5.842608, -0.000533, 0.015072], [7.353687, 4.353285, 2.108178], [4.348031, -1.439521, 2.10189], [4.374969, 1.417219, 2.101447], [7.313194, -1.454817, 2.005224], [4.411693, 7.332596, 2.093225], [8.757619, 5.900395, 4.088655], [5.915743, 0.010403, 4.078896], [11.624481, 5.829558, 4.088495], [5.860191, 5.773583, 4.092365], [2.933068, 0.004079, 4.44406], [8.511358, 4.888059, 14.708558], [4.965837, 0.332353, 14.707273], [7.224498, -1.49837, 14.713305], [9.594722, -3.129931, 14.712573], [6.137121, 6.706152, 15.083895], [10.507001, 5.256575, 12.691433], [7.037178, 0.571158, 12.72895], [6.449316, 4.697357, 12.725271], [2.906775, -0.00992, 12.710552], [5.2117, -1.755793, 12.735932], [6.731759, 2.626999, 10.638034], [6.144801, 6.710251, 10.639384], [8.490524, 4.97116, 10.679844], [4.982891, 0.289477, 10.64008], [7.301154, -1.462499, 10.686567], [2.940855, 0.017465, 8.654159], [5.314854, -1.74863, 8.570801], [10.531485, 5.306243, 8.587819], [7.007749, 0.550128, 8.547622], [6.385173, 4.690453, 8.555211], [4.939799, 0.361535, 6.568076], [7.310644, -1.443438, 6.223255], [3.849579, 8.428356, 6.588592], [6.194035, 6.770462, 6.578885], [8.445584, 4.935002, 6.59061]]}, "relaxed_by_dft_angstrom": {"symbols": ["Au", "Au", "Au", "Au", "Au", "Au", "Au", "Au", "Au", "Au", "Au", "Au", "Au", "Au", "Au", "Au", "Au", "Au", "Au", "Au", "Au", "Au", "Au", "Au", "Au", "Au", "Au", "Au", "Au", "Au", "Au", "Au", "Au", "Au", "Au", "Au", "Au", "Au", "Au", "Au", "Au", "Au", "Au", "Au", "Au", "Au", "Au", "Au", "Au", "Au", "Au", "Au", "Au", "Au", "Au", "Au", "Au", "Au", "Au", "Au", "Au", "Au", "Au", "Au", "Au", "Au", "Au", "Au", "Au", "Au", "Au", "Au", "Au", "Au", "Au", "Au", "Au", "Au", "Au", "Au", "Mg", "Au", "Au", "Au", "Au", "Au", "Au", "Au", "Au", "Au", "Au", "Au", "Au", "Au", "Au", "Au", "Au", "Au", "Au", "Au"], "cell": [[8.748961, -2.91632, 0.0], [2.91632, 8.748961, 0.0], [1.749792, -0.583264, 21.268301]], "positions": [[10.525397, 2.263602, 17.216391], [4.683752, 2.328734, 16.838887], [4.679405, 5.294789, 17.213009], [7.658854, 2.33851, 17.210999], [10.463682, -0.606637, 17.211626], [11.936273, 3.802627, 19.194785], [6.132881, 3.744232, 19.209411], [9.066578, 0.868988, 19.297211], [3.255148, 0.910501, 19.19045], [3.279339, 3.764474, 19.194522], [0.023049, -0.004126, 0.017792], [10.53957, -0.588045, 21.28187], [10.528453, 2.338626, 21.27751], [2.93291, 2.908381, 0.022466], [2.92512, 5.831769, 0.015399], [1.519649, 1.4385, 2.103153], [10.181918, 1.48039, 2.101674], [10.208539, 4.334535, 2.106777], [4.395383, 4.379094, 2.006546], [7.329417, 1.500055, 2.088694], [2.923372, 2.984009, 4.08244], [2.997467, 5.848808, 4.089159], [5.789314, 2.904514, 4.084564], [8.777254, -0.052903, 4.089985], [8.769044, 2.928993, 4.451266], [2.67381, 2.045182, 14.703184], [10.868971, 3.25583, 14.709042], [4.378243, 4.345388, 14.704192], [6.683473, 2.632429, 14.707511], [9.053468, 0.875549, 15.083694], [4.67999, 2.339479, 12.622721], [4.143456, 6.447852, 12.737569], [9.327417, -1.109636, 12.741478], [8.775832, 2.876712, 12.722861], [11.070237, 1.198473, 12.720565], [9.614736, -3.188452, 10.679791], [9.058867, 0.876123, 10.637548], [2.622171, 2.068747, 10.638193], [10.822188, 3.24115, 10.680753], [4.395991, 4.402823, 10.648393], [8.777707, 2.929803, 8.667248], [2.409044, 4.084895, 8.550497], [4.69884, 2.386996, 8.570691], [4.093781, 6.393305, 8.572587], [9.303497, -1.141171, 8.568497], [10.770854, 3.269872, 6.585482], [4.387575, 4.384052, 6.215069], [6.774251, 2.614093, 6.580774], [9.105751, 0.936701, 6.579274], [2.596417, 2.004784, 6.573828], [4.709113, -0.650542, 17.208559], [10.51681, 5.243228, 16.830974], [7.611086, -0.53563, 17.222778], [1.830468, -0.592814, 17.22047], [7.543887, 5.240579, 17.221402], [6.106994, 0.890982, 19.193482], [9.053962, -2.092537, 19.210392], [6.15029, 6.700464, 19.299049], [9.083276, 3.829991, 19.191507], [9.114649, 6.68431, 19.197485], [5.85542, 2.914553, 0.014664], [7.62256, 5.243995, 21.286128], [4.696317, -0.578954, 21.276354], [8.765478, 5.82391, 0.02289], [5.842608, -0.000533, 0.015072], [7.353687, 4.353285, 2.108178], [4.348031, -1.439521, 2.10189], [4.374969, 1.417219, 2.101447], [7.313194, -1.454817, 2.005224], [4.411693, 7.332596, 2.093225], [8.757619, 5.900395, 4.088655], [5.915743, 0.010403, 4.078896], [11.624481, 5.829558, 4.088495], [5.860191, 5.773583, 4.092365], [2.933068, 0.004079, 4.44406], [8.511358, 4.888059, 14.708558], [4.965837, 0.332353, 14.707273], [7.224498, -1.49837, 14.713305], [9.594722, -3.129931, 14.712573], [6.137121, 6.706152, 15.083895], [10.507001, 5.256575, 12.691433], [7.037178, 0.571158, 12.72895], [6.449316, 4.697357, 12.725271], [2.906775, -0.00992, 12.710552], [5.2117, -1.755793, 12.735932], [6.731759, 2.626999, 10.638034], [6.144801, 6.710251, 10.639384], [8.490524, 4.97116, 10.679844], [4.982891, 0.289477, 10.64008], [7.301154, -1.462499, 10.686567], [2.940855, 0.017465, 8.654159], [5.314854, -1.74863, 8.570801], [10.531485, 5.306243, 8.587819], [7.007749, 0.550128, 8.547622], [6.385173, 4.690453, 8.555211], [4.939799, 0.361535, 6.568076], [7.310644, -1.443438, 6.223255], [3.849579, 8.428356, 6.588592], [6.194035, 6.770462, 6.578885], [8.445584, 4.935002, 6.59061]]}}, {"cell": "Σ5(100) twist boundary with one Mg", "site": "in place of one Au, 0.1 Å from site 1, with like sites only 2.70 Å apart, 10 neighbours at 2.65–2.99 Å and the next at 3.55", "energy_from_the_grain_eV": 0.041, "k_mesh": [4, 4, 2], "energy_eV": -1305111.4073500063, "stress_GPa": [[1.8925, -0.0032, 0.0148], [-0.0032, 1.7717, -0.0511], [0.0148, -0.0511, 0.2961]], "total_site_moment_bohr_magnetons": 0.0, "start_made_by": "relaxation in the learned potential PET-OMat", "start_angstrom": {"symbols": ["Au", "Au", "Au", "Au", "Au", "Au", "Au", "Au", "Au", "Au", "Au", "Au", "Au", "Au", "Au", "Au", "Au", "Au", "Au", "Au", "Au", "Au", "Au", "Au", "Au", "Au", "Mg", "Au", "Au", "Au", "Au", "Au", "Au", "Au", "Au", "Au", "Au", "Au", "Au", "Au", "Au", "Au", "Au", "Au", "Au", "Au", "Au", "Au", "Au", "Au", "Au", "Au", "Au", "Au", "Au", "Au", "Au", "Au", "Au", "Au", "Au", "Au", "Au", "Au", "Au", "Au", "Au", "Au", "Au", "Au", "Au", "Au", "Au", "Au", "Au", "Au", "Au", "Au", "Au", "Au", "Au", "Au", "Au", "Au", "Au", "Au", "Au", "Au", "Au", "Au", "Au", "Au", "Au", "Au", "Au", "Au", "Au", "Au", "Au", "Au"], "cell": [[8.748961, -2.91632, 0.0], [2.91632, 8.748961, 0.0], [1.749792, -0.583264, 21.268301]], "positions": [[10.498392, 2.327878, 17.185516], [4.707228, 2.344987, 16.847637], [4.603311, 5.347268, 17.189093], [7.661384, 2.381687, 17.2186], [10.441183, -0.547987, 17.215181], [11.906195, 3.843807, 19.201686], [6.094576, 3.786383, 19.19122], [9.0314, 0.88997, 19.297024], [3.219706, 0.949401, 19.197688], [3.246157, 3.801552, 19.195518], [0.000929, 0.025104, 0.009829], [10.516712, -0.557431, 21.285891], [10.504538, 2.364461, 21.27195], [2.916864, 2.936118, 0.019811], [2.900285, 5.859187, 0.011445], [1.511468, 1.460994, 2.098727], [10.174365, 1.503068, 2.105687], [10.195789, 4.355601, 2.105243], [4.38176, 4.397311, 2.001846], [7.319571, 1.52016, 2.086735], [2.925318, 2.998364, 4.087839], [2.996364, 5.866555, 4.087598], [5.795999, 2.927834, 4.079604], [8.776779, -0.040986, 4.08464], [8.770285, 2.930179, 4.449842], [2.725497, 1.996347, 14.741126], [10.911774, 3.233216, 14.7326], [4.438973, 4.301841, 14.70961], [6.735232, 2.581999, 14.695058], [9.108955, 0.86618, 15.06948], [4.706157, 2.298652, 12.627766], [4.15932, 6.382755, 12.789938], [9.385739, -1.126754, 12.739011], [8.823167, 2.84236, 12.761177], [11.099158, 1.167269, 12.775589], [9.657405, -3.226763, 10.670982], [9.088933, 0.853377, 10.650425], [2.650647, 2.025277, 10.638322], [10.851567, 3.177431, 10.675381], [4.416078, 4.36595, 10.664539], [8.789915, 2.907195, 8.668245], [2.414167, 4.058671, 8.571877], [4.704328, 2.368892, 8.565805], [4.107686, 6.357636, 8.574174], [9.316743, -1.16861, 8.56472], [10.778053, 3.243692, 6.58968], [4.399728, 4.376153, 6.219288], [6.774233, 2.580432, 6.574932], [9.113467, 0.919561, 6.583902], [2.596753, 1.993114, 6.572032], [4.657556, -0.610552, 17.221442], [10.498429, 5.226526, 16.827992], [7.565326, -0.492869, 17.195437], [1.787156, -0.526649, 17.222324], [7.491759, 5.284042, 17.193408], [6.083404, 0.929561, 19.190115], [9.01236, -2.041571, 19.209323], [6.114668, 6.727328, 19.284476], [9.044866, 3.876999, 19.194349], [9.07914, 6.725866, 19.191962], [5.835911, 2.946081, 0.006529], [7.592068, 5.2783, 21.280882], [4.674027, -0.549181, 21.271445], [8.740483, 5.85609, 0.018528], [5.813699, 0.025255, 0.026457], [7.343963, 4.37796, 2.095843], [4.337182, -1.417097, 2.107759], [4.366242, 1.438179, 2.105321], [7.301038, -1.43802, 2.00624], [4.398124, 7.354969, 2.084579], [8.749982, 5.914001, 4.092494], [5.917064, 0.031293, 4.086615], [11.623791, 5.843995, 4.086431], [5.851152, 5.789049, 4.080403], [2.931278, 0.008194, 4.444994], [8.528876, 4.848761, 14.738811], [5.025212, 0.299753, 14.709539], [7.24411, -1.533662, 14.724342], [9.581134, -3.160458, 14.714147], [6.0949, 6.738153, 15.088036], [10.52487, 5.209116, 12.671122], [7.079324, 0.533418, 12.716119], [6.484203, 4.668557, 12.715382], [2.932658, -0.052808, 12.724305], [5.221914, -1.772126, 12.732032], [6.749615, 2.595499, 10.640345], [6.163403, 6.683291, 10.639062], [8.488694, 4.946434, 10.652634], [5.003506, 0.260488, 10.633309], [7.32905, -1.463757, 10.650063], [2.942151, -0.015928, 8.653627], [5.338683, -1.772959, 8.552156], [10.54827, 5.27444, 8.594005], [7.019991, 0.531856, 8.548494], [6.408562, 4.66213, 8.565131], [4.928601, 0.335451, 6.577105], [7.317764, -1.450862, 6.216917], [3.852514, 8.401031, 6.582315], [6.19845, 6.741284, 6.57939], [8.452963, 4.909602, 6.583102]]}, "relaxed_by_dft_angstrom": {"symbols": ["Au", "Au", "Au", "Au", "Au", "Au", "Au", "Au", "Au", "Au", "Au", "Au", "Au", "Au", "Au", "Au", "Au", "Au", "Au", "Au", "Au", "Au", "Au", "Au", "Au", "Au", "Mg", "Au", "Au", "Au", "Au", "Au", "Au", "Au", "Au", "Au", "Au", "Au", "Au", "Au", "Au", "Au", "Au", "Au", "Au", "Au", "Au", "Au", "Au", "Au", "Au", "Au", "Au", "Au", "Au", "Au", "Au", "Au", "Au", "Au", "Au", "Au", "Au", "Au", "Au", "Au", "Au", "Au", "Au", "Au", "Au", "Au", "Au", "Au", "Au", "Au", "Au", "Au", "Au", "Au", "Au", "Au", "Au", "Au", "Au", "Au", "Au", "Au", "Au", "Au", "Au", "Au", "Au", "Au", "Au", "Au", "Au", "Au", "Au", "Au"], "cell": [[8.748961, -2.91632, 0.0], [2.91632, 8.748961, 0.0], [1.749792, -0.583264, 21.268301]], "positions": [[10.498392, 2.327878, 17.185516], [4.707228, 2.344987, 16.847637], [4.603311, 5.347268, 17.189093], [7.661384, 2.381687, 17.2186], [10.441183, -0.547987, 17.215181], [11.906195, 3.843807, 19.201686], [6.094576, 3.786383, 19.19122], [9.0314, 0.88997, 19.297024], [3.219706, 0.949401, 19.197688], [3.246157, 3.801552, 19.195518], [0.000929, 0.025104, 0.009829], [10.516712, -0.557431, 21.285891], [10.504538, 2.364461, 21.27195], [2.916864, 2.936118, 0.019811], [2.900285, 5.859187, 0.011445], [1.511468, 1.460994, 2.098727], [10.174365, 1.503068, 2.105687], [10.195789, 4.355601, 2.105243], [4.38176, 4.397311, 2.001846], [7.319571, 1.52016, 2.086735], [2.925318, 2.998364, 4.087839], [2.996364, 5.866555, 4.087598], [5.795999, 2.927834, 4.079604], [8.776779, -0.040986, 4.08464], [8.770285, 2.930179, 4.449842], [2.725497, 1.996347, 14.741126], [10.911774, 3.233216, 14.7326], [4.438973, 4.301841, 14.70961], [6.735232, 2.581999, 14.695058], [9.108955, 0.86618, 15.06948], [4.706157, 2.298652, 12.627766], [4.15932, 6.382755, 12.789938], [9.385739, -1.126754, 12.739011], [8.823167, 2.84236, 12.761177], [11.099158, 1.167269, 12.775589], [9.657405, -3.226763, 10.670982], [9.088933, 0.853377, 10.650425], [2.650647, 2.025277, 10.638322], [10.851567, 3.177431, 10.675381], [4.416078, 4.36595, 10.664539], [8.789915, 2.907195, 8.668245], [2.414167, 4.058671, 8.571877], [4.704328, 2.368892, 8.565805], [4.107686, 6.357636, 8.574174], [9.316743, -1.16861, 8.56472], [10.778053, 3.243692, 6.58968], [4.399728, 4.376153, 6.219288], [6.774233, 2.580432, 6.574932], [9.113467, 0.919561, 6.583902], [2.596753, 1.993114, 6.572032], [4.657556, -0.610552, 17.221442], [10.498429, 5.226526, 16.827992], [7.565326, -0.492869, 17.195437], [1.787156, -0.526649, 17.222324], [7.491759, 5.284042, 17.193408], [6.083404, 0.929561, 19.190115], [9.01236, -2.041571, 19.209323], [6.114668, 6.727328, 19.284476], [9.044866, 3.876999, 19.194349], [9.07914, 6.725866, 19.191962], [5.835911, 2.946081, 0.006529], [7.592068, 5.2783, 21.280882], [4.674027, -0.549181, 21.271445], [8.740483, 5.85609, 0.018528], [5.813699, 0.025255, 0.026457], [7.343963, 4.37796, 2.095843], [4.337182, -1.417097, 2.107759], [4.366242, 1.438179, 2.105321], [7.301038, -1.43802, 2.00624], [4.398124, 7.354969, 2.084579], [8.749982, 5.914001, 4.092494], [5.917064, 0.031293, 4.086615], [11.623791, 5.843995, 4.086431], [5.851152, 5.789049, 4.080403], [2.931278, 0.008194, 4.444994], [8.528876, 4.848761, 14.738811], [5.025212, 0.299753, 14.709539], [7.24411, -1.533662, 14.724342], [9.581134, -3.160458, 14.714147], [6.0949, 6.738153, 15.088036], [10.52487, 5.209116, 12.671122], [7.079324, 0.533418, 12.716119], [6.484203, 4.668557, 12.715382], [2.932658, -0.052808, 12.724305], [5.221914, -1.772126, 12.732032], [6.749615, 2.595499, 10.640345], [6.163403, 6.683291, 10.639062], [8.488694, 4.946434, 10.652634], [5.003506, 0.260488, 10.633309], [7.32905, -1.463757, 10.650063], [2.942151, -0.015928, 8.653627], [5.338683, -1.772959, 8.552156], [10.54827, 5.27444, 8.594005], [7.019991, 0.531856, 8.548494], [6.408562, 4.66213, 8.565131], [4.928601, 0.335451, 6.577105], [7.317764, -1.450862, 6.216917], [3.852514, 8.401031, 6.582315], [6.19845, 6.741284, 6.57939], [8.452963, 4.909602, 6.583102]]}}, {"cell": "Σ5(100) twist boundary with one Mg", "site": "interstitial, 11 neighbours at 2.60–3.27 Å and the next at 3.71", "energy_from_the_grain_eV": 0.589, "k_mesh": [4, 4, 2], "energy_eV": -1318274.2955340534, "stress_GPa": [[0.1647, -0.046, 0.0745], [-0.046, -0.1646, -0.2466], [0.0745, -0.2466, -1.1187]], "total_site_moment_bohr_magnetons": 0.0, "start_made_by": "relaxation in the learned potential PET-OMat", "start_angstrom": {"symbols": ["Au", "Au", "Au", "Au", "Au", "Au", "Au", "Au", "Au", "Au", "Au", "Au", "Au", "Au", "Au", "Au", "Au", "Au", "Au", "Au", "Au", "Au", "Au", "Au", "Au", "Au", "Au", "Au", "Au", "Au", "Au", "Au", "Au", "Au", "Au", "Au", "Au", "Au", "Au", "Au", "Au", "Au", "Au", "Au", "Au", "Au", "Au", "Au", "Au", "Au", "Au", "Au", "Au", "Au", "Au", "Au", "Au", "Au", "Au", "Au", "Au", "Au", "Au", "Au", "Au", "Au", "Au", "Au", "Au", "Au", "Au", "Au", "Au", "Au", "Au", "Au", "Au", "Au", "Au", "Au", "Au", "Au", "Au", "Au", "Au", "Au", "Au", "Au", "Au", "Au", "Au", "Au", "Au", "Au", "Au", "Au", "Au", "Au", "Au", "Au", "Mg"], "cell": [[8.748961, -2.91632, 0.0], [2.91632, 8.748961, 0.0], [1.749792, -0.583264, 21.268301]], "positions": [[10.175736, 2.379245, 17.274812], [4.421023, 2.913588, 17.031609], [4.163971, 5.890844, 16.872198], [7.387216, 2.069173, 17.383165], [10.454203, -0.422743, 17.271985], [11.769351, 3.907944, 19.219163], [6.031161, 3.920537, 19.302788], [9.010867, 0.920496, 19.418457], [3.153157, 1.060341, 19.345982], [3.152128, 3.980345, 19.297035], [-0.084163, 0.070771, -0.031071], [10.447612, -0.511393, 21.403321], [10.523595, 2.443393, 21.353445], [2.784483, 3.140326, 0.177262], [2.899271, 6.030017, -0.011914], [1.448631, 1.5288, 2.174724], [10.13261, 1.5925, 2.231641], [10.177943, 4.437174, 2.130857], [4.36823, 4.521354, 2.020122], [7.290099, 1.626584, 2.142085], [2.875097, 3.067492, 4.160507], [2.991904, 5.937508, 4.122181], [5.768563, 3.024971, 4.100084], [8.677766, -0.01365, 4.109629], [8.780115, 2.944638, 4.462945], [2.797256, 1.844229, 14.821017], [10.942284, 3.036547, 14.714111], [4.523272, 4.246939, 14.612507], [6.802141, 2.421402, 14.702885], [9.128138, 0.745725, 15.031935], [4.770504, 2.174998, 12.667376], [4.206254, 6.259092, 12.613559], [9.464473, -1.248388, 12.710388], [8.892318, 2.691237, 12.69304], [11.17594, 0.98626, 12.748357], [9.712424, -3.323625, 10.624517], [9.159679, 0.730593, 10.616555], [2.723655, 1.929273, 10.637982], [10.89962, 3.0502, 10.610687], [4.486228, 4.237843, 10.628774], [8.817417, 2.807158, 8.644956], [2.485635, 3.95318, 8.566312], [4.782172, 2.268063, 8.563887], [4.174936, 6.273903, 8.551582], [9.36946, -1.27115, 8.542533], [10.809519, 3.164716, 6.626178], [4.436101, 4.357883, 6.245969], [6.817091, 2.468484, 6.531469], [9.19883, 0.837869, 6.592473], [2.674919, 1.911585, 6.584989], [5.003067, 0.279262, 17.42644], [10.863295, 5.2055, 16.806617], [7.695745, -0.657425, 17.188437], [2.287209, -0.220697, 16.944363], [6.658467, 4.60665, 16.650801], [6.156366, 1.135081, 19.716471], [9.011167, -2.038356, 19.217814], [6.144631, 6.751753, 18.899903], [8.797508, 4.357708, 18.674241], [9.006095, 7.049199, 19.320504], [5.971199, 3.201331, 0.109933], [7.53551, 5.438287, 21.187512], [4.519962, -0.456361, 21.364349], [8.619988, 5.904251, -0.040676], [5.837707, 0.086972, 0.206036], [7.367986, 4.505012, 2.158071], [4.277777, -1.339044, 2.102458], [4.298406, 1.572056, 2.136332], [7.242985, -1.455873, 2.066714], [4.329575, 7.429696, 2.103652], [8.680739, 6.016718, 4.172987], [5.850408, 0.133318, 4.062184], [11.575473, 5.887667, 4.144071], [5.806862, 5.87164, 4.079986], [2.919285, 0.034622, 4.439401], [8.633464, 4.702283, 14.69109], [5.104306, 0.095641, 14.712353], [7.405693, -1.65571, 14.649163], [9.694769, -3.358353, 14.590624], [6.209764, 6.652759, 14.811537], [10.587505, 5.081051, 12.603193], [7.141093, 0.432227, 12.70633], [6.567803, 4.514758, 12.653518], [3.02217, -0.125258, 12.667757], [5.323821, -1.910229, 12.665722], [6.812744, 2.471197, 10.638036], [6.231981, 6.576813, 10.60632], [8.550491, 4.822958, 10.613026], [5.067894, 0.163541, 10.627777], [7.390543, -1.560805, 10.643668], [2.992856, -0.090854, 8.654513], [5.388001, -1.86815, 8.567141], [10.599314, 5.194752, 8.582605], [7.08283, 0.444143, 8.547049], [6.458029, 4.552354, 8.53898], [4.973524, 0.239166, 6.596766], [7.329178, -1.470975, 6.26378], [3.905404, 8.309427, 6.562737], [6.27419, 6.670731, 6.59362], [8.503142, 4.826935, 6.586431], [8.383439, 6.552389, 16.655841]]}, "relaxed_by_dft_angstrom": {"symbols": ["Au", "Au", "Au", "Au", "Au", "Au", "Au", "Au", "Au", "Au", "Au", "Au", "Au", "Au", "Au", "Au", "Au", "Au", "Au", "Au", "Au", "Au", "Au", "Au", "Au", "Au", "Au", "Au", "Au", "Au", "Au", "Au", "Au", "Au", "Au", "Au", "Au", "Au", "Au", "Au", "Au", "Au", "Au", "Au", "Au", "Au", "Au", "Au", "Au", "Au", "Au", "Au", "Au", "Au", "Au", "Au", "Au", "Au", "Au", "Au", "Au", "Au", "Au", "Au", "Au", "Au", "Au", "Au", "Au", "Au", "Au", "Au", "Au", "Au", "Au", "Au", "Au", "Au", "Au", "Au", "Au", "Au", "Au", "Au", "Au", "Au", "Au", "Au", "Au", "Au", "Au", "Au", "Au", "Au", "Au", "Au", "Au", "Au", "Au", "Au", "Mg"], "cell": [[8.748961, -2.91632, 0.0], [2.91632, 8.748961, 0.0], [1.749792, -0.583264, 21.268301]], "positions": [[10.209868, 2.350087, 17.279975], [4.422255, 2.927274, 17.039473], [4.175994, 5.918119, 16.863129], [7.433495, 2.072531, 17.368633], [10.441853, -0.443318, 17.273493], [11.766509, 3.905639, 19.222024], [6.043781, 3.913255, 19.292901], [9.013394, 0.924913, 19.419088], [3.1523, 1.054948, 19.333161], [3.158425, 3.968989, 19.305983], [-0.077011, 0.065084, -0.021819], [10.449234, -0.504455, 21.39822], [10.50441, 2.457242, 21.345029], [2.79767, 3.120115, 0.166294], [2.889262, 6.013683, 0.00309], [1.446073, 1.526843, 2.169734], [10.134337, 1.593797, 2.21086], [10.167225, 4.431502, 2.145353], [4.367384, 4.516874, 2.020387], [7.292771, 1.640658, 2.145909], [2.86802, 3.067616, 4.14984], [2.991559, 5.932611, 4.120606], [5.759061, 3.019289, 4.100539], [8.68121, -0.009697, 4.098163], [8.771957, 2.95114, 4.461323], [2.812333, 1.842303, 14.825649], [10.926249, 3.064546, 14.720494], [4.499428, 4.246929, 14.614956], [6.7904, 2.44197, 14.709212], [9.131007, 0.74552, 15.025162], [4.766722, 2.177854, 12.66888], [4.195983, 6.264122, 12.616126], [9.470879, -1.243019, 12.722648], [8.875917, 2.703003, 12.694858], [11.160935, 1.002903, 12.750735], [9.714307, -3.319077, 10.624062], [9.155921, 0.72932, 10.619799], [2.726135, 1.931245, 10.637312], [10.890844, 3.055784, 10.610658], [4.47425, 4.234497, 10.631081], [8.816629, 2.799324, 8.644944], [2.479638, 3.95367, 8.561988], [4.779053, 2.266471, 8.555973], [4.171768, 6.265187, 8.555752], [9.378864, -1.268621, 8.542039], [10.807779, 3.168067, 6.623689], [4.433142, 4.351132, 6.243966], [6.817472, 2.469369, 6.533896], [9.19991, 0.838262, 6.582373], [2.678109, 1.907857, 6.580179], [5.017972, 0.27472, 17.391023], [10.869567, 5.203499, 16.819784], [7.694704, -0.656111, 17.197201], [2.334957, -0.234554, 16.930111], [6.653528, 4.610865, 16.658972], [6.151608, 1.120689, 19.682597], [9.004857, -2.035572, 19.236917], [6.087766, 6.775816, 18.978488], [8.821385, 4.360139, 18.679355], [8.983, 7.040015, 19.314553], [5.952569, 3.186105, 0.104614], [7.532154, 5.43271, 21.194739], [4.527389, -0.455829, 21.360596], [8.625704, 5.913914, -0.028672], [5.833488, 0.095055, 0.2005], [7.351266, 4.515113, 2.150939], [4.275244, -1.340085, 2.110997], [4.295532, 1.559202, 2.138084], [7.247801, -1.452956, 2.056437], [4.330709, 7.430347, 2.109609], [8.687065, 6.012174, 4.171311], [5.859759, 0.125576, 4.057656], [11.580667, 5.887051, 4.143587], [5.806429, 5.865099, 4.090441], [2.923023, 0.030706, 4.441297], [8.626452, 4.723621, 14.684521], [5.10878, 0.098086, 14.695445], [7.39275, -1.657523, 14.662358], [9.690018, -3.344227, 14.603748], [6.221535, 6.639611, 14.783271], [10.58731, 5.088272, 12.607078], [7.150445, 0.435266, 12.71002], [6.554333, 4.521466, 12.647601], [3.013241, -0.1342, 12.665751], [5.325977, -1.899978, 12.647359], [6.807049, 2.471863, 10.635733], [6.226486, 6.575281, 10.602691], [8.548619, 4.82098, 10.612873], [5.070723, 0.172021, 10.629398], [7.400221, -1.566159, 10.647779], [2.998155, -0.095389, 8.652946], [5.3954, -1.864929, 8.577442], [10.605048, 5.194325, 8.578532], [7.087164, 0.435418, 8.544367], [6.45826, 4.548984, 8.542928], [4.980074, 0.23714, 6.592345], [7.342752, -1.480168, 6.260926], [3.915015, 8.303262, 6.564922], [6.282338, 6.665733, 6.602167], [8.50559, 4.829673, 6.594511], [8.38561, 6.550552, 16.669557]]}}], "run_times": ["r²SCAN equation of state in the DFT code (1 atoms): 14 s on 16 vCPUs (Intel Xeon).", "vibrations with the learned potential PET-OMat (108 atoms): 68 s on 16 vCPUs (Intel Xeon).", "search for sites, and vibrations, with the learned potential PET-OMat, 4 runs (96 to 108 atoms): 121 to 248 s each on 16 vCPUs (AMD EPYC).", "r²SCAN relaxation, 7 runs (96 to 108 atoms): 108 to 719 s each on 16 vCPUs (AMD EPYC, Intel Xeon).", "search for the boundary's structure with the learned potential PET-OMat, 3 runs (96 to 100 atoms): 54 to 71 s each on 16 vCPUs (AMD EPYC, Intel Xeon).", "r²SCAN relaxation, 8 runs (96 to 101 atoms): 112 to 308 s each on 60 vCPUs (AMD EPYC)."]}